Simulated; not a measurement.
{"material": "F in Ta at 750 K", "family": "solutes at the grain boundaries of liners, plugs and other chip metals", "design": {"metal": "Ta", "solute": "F", "kelvin": 750}, "subject": "A solute's segregation to high-angle grain boundaries of a metal", "method": "The DFT code: r²SCAN with PAW at 420 eV and Gaussian smearing of 0.2 eV, extrapolated to none, with spin where the host is Co, and a starting spin on solutes that may keep one. One solute lies in a crystal of 96 to 128 atoms, or at one of three high-angle boundaries in a periodic bicrystal of 80 to 112. The learned potential PET-OMat (or PET-MAD, for Ti, and for O and F in Co, Mo and W) picks up to four sites at each, and DFT relaxes them. The boundaries' widths, the harmonic vibrations and the thermal expansion come from such a potential. White and Coghlan's isotherm combines the sites. Each energy is corrected, from DFT's stress, for the strain that the cell would release if the grain could swell or the boundary widen. The boundary's stiffness is the potential's.", "check_against_measurements": {"summary": "No usable free energy of one solute was found measured in any of these metals, so the checks are on others. On fourteen pairs in Cu, Ni, Al, Pt and Nb, the change between two solutes was 0.28 eV off, against 0.46 for predicting no change, and on ten in Fe it was 0.55 against 0.35, mostly since P and S were 1.1 and 0.7 eV too strong, with nearly every large change in the right direction. The measured values were about 0.6 of ours, so the error grows with the strength. Four pairs in hcp metals were checked, which is too few for a verdict. Ca and Y in Mg (−0.37 and −0.25 eV) were near the −0.32 and −0.27 that we derived from single boundaries' profiles (Mouhib 2024, whose own value from the peak is about −0.16, and Robson 2016). Co and Cr in Zr were too strong by 1.2 and 0.5 eV, against tracer diffusion's −0.07 and 0 (Corvalán Moya 2007), and the cause is unchecked. In an as-grown Ru film, which needn't be at equilibrium, one impurity that segregates in our calculation wasn't enriched at the boundaries (Wang and co-workers). Nothing checks the deepest site or the added volume, and the clean boundaries' energies, which the reports print, failed a check against hot metals, by threefold in W and Mo.", "properties": {"free energy of segregation to the boundaries": {"bar": "unchecked", "least_change_taken_as_resolved": "0.7 eV"}}, "failed": {"a clean boundary's energy": "an error in a change of 0.60 in the logarithm, against a bar of 0.30 and 0.50 for predicting no change"}}, "limits": "Three ordered boundaries stand for a polycrystal's. The sites fill independently, so solutes neither attract nor repel one another, beyond their own images 5 to 10 Å away. Whether the solute would dissolve or precipitate isn't tested. A site is set aside if the boundary rebuilds around it and stays so without the solute. In the small cell one grain can slide about 1 Å towards a solute. Such sites are kept, and their number is rough. A solute with no preference comes out near −0.05 eV, since the sites that are counted can make several monolayers. The boundaries in Ti, hcp Co and Au include twins or other boundaries of low energy, since some that are more general rebuild in the potential. r²SCAN in the DFT code gives hcp Co a fault of −75 mJ/m², against a measured 27 (Korner 1983), and magnetises Pd, which is held nonmagnetic here. The causes are unchecked. A solute with spin starts from one state in each cell, and no lower one is sought. In test cells of non-magnetic metals, of which only Cu's had a grain boundary, other starts lowered none by more than 0.13 eV, except Co in Au (0.7 eV). At the twist boundaries of Ti and hcp Co, the k-mesh lacks some of the cell's symmetry along its long axis, which the DFT code may warn of. The effect wasn't measured.", "values": [{"property": "volume that one dissolved atom adds", "value": 9.694, "unit": "Å³"}, {"property": "free energy of segregation to the boundaries", "value": -1.276, "unit": "eV"}, {"property": "segregation energy at the deepest site that was calculated", "value": -1.185, "unit": "eV"}], "free_energy_of_segregation_eV_by_kelvin": {"400": -1.211, "500": -1.228, "600": -1.246, "700": -1.266, "800": -1.287, "900": -1.309}, "report": "Ta is bcc here, with a = 3.305 Å and a bulk modulus of 202 GPa.\nIn the grain, F (interstitial, 6 neighbours at 2.06–2.40 Å and the next at 3.70) changes the volume by +9.69 Å³, or +54% of one Ta atom's. The learned potential PET-OMat relaxed that cell, and r²SCAN relaxed it further.\nThe energy to move one F from the grain to each site, without vibrations, so that a negative one attracts it. The learned potential PET-OMat picked and first relaxed these sites, and r²SCAN in the DFT code relaxed them further wherever its forces asked for that. A site's number names a place in that clean boundary, and is the same for every solute in this metal. Its count can take in other sites that are nearly alike.\n  Σ11(332) tilt, clean 1.24 J/m² at 0 K:\n    -0.89 eV, counted as 15.6 sites/nm² (interstitial, with like sites only 3.03 Å apart, 5 neighbours at 2.14–2.27 Å and the next at 3.42)\n    -0.31 eV, counted as 15.6 sites/nm² (interstitial, with the grains slid, 6 neighbours at 2.23–2.36 Å and the next at 3.54)\n  Σ5(310) tilt, clean 1.55 J/m² at 0 K:\n    -1.19 eV, counted as 11.6 sites/nm² (interstitial, 5 neighbours at 2.12–2.74 Å and the next at 3.31)\n    -1.05 eV, counted as 11.6 sites/nm² (interstitial, with like sites only 2.79 Å apart, 5 neighbours at 2.21–2.52 Å and the next at 3.26)\n    Sites that the potential put higher, and whose DFT gave no result: 1.\n  Σ5(210) tilt, clean 1.50 J/m² at 0 K:\n    -0.75 eV, counted as 4.1 sites/nm² (interstitial, 5 neighbours at 2.11–2.29 Å and the next at 3.31)\n    -0.64 eV, counted as 8.2 sites/nm² (interstitial, 5 neighbours at 2.19–2.37 Å and the next at 3.12)\n    -0.61 eV, counted as 4.1 sites/nm² (interstitial, 5 neighbours at 2.18–2.39 Å and the next at 3.10)\nTo the three boundaries together, at 750 K and a quarter of a monolayer, the free energy of segregation is -1.28 eV. It would be -1.01 without the vibrations and thermal expansion, which are the learned potential's, on the structures that it relaxed.", "cells": [{"cell": "clean grain", "k_mesh": [4, 4, 4], "energy_eV": -1272872.4726593425, "stress_GPa": [[-0.051, 0.0, -0.0], [0.0, -0.051, 0.0], [-0.0, 0.0, -0.051]], "total_site_moment_bohr_magnetons": 0.0, "start_made_by": "the ideal lattice", "start_angstrom": {"symbols": ["Ta", "Ta", "Ta", "Ta", "Ta", "Ta", "Ta", "Ta", "Ta", "Ta", "Ta", "Ta", "Ta", "Ta", "Ta", "Ta", "Ta", "Ta", "Ta", "Ta", "Ta", "Ta", "Ta", "Ta", "Ta", "Ta", "Ta", "Ta", "Ta", "Ta", "Ta", "Ta", "Ta", "Ta", "Ta", "Ta", "Ta", "Ta", "Ta", "Ta", "Ta", "Ta", "Ta", "Ta", "Ta", "Ta", "Ta", "Ta", "Ta", "Ta", "Ta", "Ta", "Ta", "Ta", "Ta", "Ta", "Ta", "Ta", "Ta", "Ta", "Ta", "Ta", "Ta", "Ta", "Ta", "Ta", "Ta", "Ta", "Ta", "Ta", "Ta", "Ta", "Ta", "Ta", "Ta", "Ta", "Ta", "Ta", "Ta", "Ta", "Ta", "Ta", "Ta", "Ta", "Ta", "Ta", "Ta", "Ta", "Ta", "Ta", "Ta", "Ta", "Ta", "Ta", "Ta", "Ta", "Ta", "Ta", "Ta", "Ta", "Ta", "Ta", "Ta", "Ta", "Ta", "Ta", "Ta", "Ta", "Ta", "Ta", "Ta", "Ta", "Ta", "Ta", "Ta", "Ta", "Ta", "Ta", "Ta", "Ta", "Ta", "Ta", "Ta", "Ta", "Ta", "Ta", "Ta", "Ta"], "cell": [[13.2208, 0.0, 0.0], [0.0, 13.2208, 0.0], [0.0, 0.0, 13.2208]], "positions": [[0.0, 0.0, 0.0], [1.6526, 1.6526, 1.6526], [0.0, 0.0, 3.3052], [1.6526, 1.6526, 4.9578], [0.0, 0.0, 6.6104], [1.6526, 1.6526, 8.263], [0.0, 0.0, 9.9156], [1.6526, 1.6526, 11.5682], [0.0, 3.3052, 0.0], [1.6526, 4.9578, 1.6526], [0.0, 3.3052, 3.3052], [1.6526, 4.9578, 4.9578], [0.0, 3.3052, 6.6104], [1.6526, 4.9578, 8.263], [0.0, 3.3052, 9.9156], [1.6526, 4.9578, 11.5682], [0.0, 6.6104, 0.0], [1.6526, 8.263, 1.6526], [0.0, 6.6104, 3.3052], [1.6526, 8.263, 4.9578], [0.0, 6.6104, 6.6104], [1.6526, 8.263, 8.263], [0.0, 6.6104, 9.9156], [1.6526, 8.263, 11.5682], [0.0, 9.9156, 0.0], [1.6526, 11.5682, 1.6526], [0.0, 9.9156, 3.3052], [1.6526, 11.5682, 4.9578], [0.0, 9.9156, 6.6104], [1.6526, 11.5682, 8.263], [0.0, 9.9156, 9.9156], [1.6526, 11.5682, 11.5682], [3.3052, 0.0, 0.0], [4.9578, 1.6526, 1.6526], [3.3052, 0.0, 3.3052], [4.9578, 1.6526, 4.9578], [3.3052, 0.0, 6.6104], [4.9578, 1.6526, 8.263], [3.3052, 0.0, 9.9156], [4.9578, 1.6526, 11.5682], [3.3052, 3.3052, 0.0], [4.9578, 4.9578, 1.6526], [3.3052, 3.3052, 3.3052], [4.9578, 4.9578, 4.9578], [3.3052, 3.3052, 6.6104], [4.9578, 4.9578, 8.263], [3.3052, 3.3052, 9.9156], [4.9578, 4.9578, 11.5682], [3.3052, 6.6104, 0.0], [4.9578, 8.263, 1.6526], [3.3052, 6.6104, 3.3052], [4.9578, 8.263, 4.9578], [3.3052, 6.6104, 6.6104], [4.9578, 8.263, 8.263], [3.3052, 6.6104, 9.9156], [4.9578, 8.263, 11.5682], [3.3052, 9.9156, 0.0], [4.9578, 11.5682, 1.6526], [3.3052, 9.9156, 3.3052], [4.9578, 11.5682, 4.9578], [3.3052, 9.9156, 6.6104], [4.9578, 11.5682, 8.263], [3.3052, 9.9156, 9.9156], [4.9578, 11.5682, 11.5682], [6.6104, 0.0, 0.0], [8.263, 1.6526, 1.6526], [6.6104, 0.0, 3.3052], [8.263, 1.6526, 4.9578], [6.6104, 0.0, 6.6104], [8.263, 1.6526, 8.263], [6.6104, 0.0, 9.9156], [8.263, 1.6526, 11.5682], [6.6104, 3.3052, 0.0], [8.263, 4.9578, 1.6526], [6.6104, 3.3052, 3.3052], [8.263, 4.9578, 4.9578], [6.6104, 3.3052, 6.6104], [8.263, 4.9578, 8.263], [6.6104, 3.3052, 9.9156], [8.263, 4.9578, 11.5682], [6.6104, 6.6104, 0.0], [8.263, 8.263, 1.6526], [6.6104, 6.6104, 3.3052], [8.263, 8.263, 4.9578], [6.6104, 6.6104, 6.6104], [8.263, 8.263, 8.263], [6.6104, 6.6104, 9.9156], [8.263, 8.263, 11.5682], [6.6104, 9.9156, 0.0], [8.263, 11.5682, 1.6526], [6.6104, 9.9156, 3.3052], [8.263, 11.5682, 4.9578], [6.6104, 9.9156, 6.6104], [8.263, 11.5682, 8.263], [6.6104, 9.9156, 9.9156], [8.263, 11.5682, 11.5682], [9.9156, 0.0, 0.0], [11.5682, 1.6526, 1.6526], [9.9156, 0.0, 3.3052], [11.5682, 1.6526, 4.9578], [9.9156, 0.0, 6.6104], [11.5682, 1.6526, 8.263], [9.9156, 0.0, 9.9156], [11.5682, 1.6526, 11.5682], [9.9156, 3.3052, 0.0], [11.5682, 4.9578, 1.6526], [9.9156, 3.3052, 3.3052], [11.5682, 4.9578, 4.9578], [9.9156, 3.3052, 6.6104], [11.5682, 4.9578, 8.263], [9.9156, 3.3052, 9.9156], [11.5682, 4.9578, 11.5682], [9.9156, 6.6104, 0.0], [11.5682, 8.263, 1.6526], [9.9156, 6.6104, 3.3052], [11.5682, 8.263, 4.9578], [9.9156, 6.6104, 6.6104], [11.5682, 8.263, 8.263], [9.9156, 6.6104, 9.9156], [11.5682, 8.263, 11.5682], [9.9156, 9.9156, 0.0], [11.5682, 11.5682, 1.6526], [9.9156, 9.9156, 3.3052], [11.5682, 11.5682, 4.9578], [9.9156, 9.9156, 6.6104], [11.5682, 11.5682, 8.263], [9.9156, 9.9156, 9.9156], [11.5682, 11.5682, 11.5682]]}, "relaxed_by_dft_angstrom": {"symbols": ["Ta", "Ta", "Ta", "Ta", "Ta", "Ta", "Ta", "Ta", "Ta", "Ta", "Ta", "Ta", "Ta", "Ta", "Ta", "Ta", "Ta", "Ta", "Ta", "Ta", "Ta", "Ta", "Ta", "Ta", "Ta", "Ta", "Ta", "Ta", "Ta", "Ta", "Ta", "Ta", "Ta", "Ta", "Ta", "Ta", "Ta", "Ta", "Ta", "Ta", "Ta", "Ta", "Ta", "Ta", "Ta", "Ta", "Ta", "Ta", "Ta", "Ta", "Ta", "Ta", "Ta", "Ta", "Ta", "Ta", "Ta", "Ta", "Ta", "Ta", "Ta", "Ta", "Ta", "Ta", "Ta", "Ta", "Ta", "Ta", "Ta", "Ta", "Ta", "Ta", "Ta", "Ta", "Ta", "Ta", "Ta", "Ta", "Ta", "Ta", "Ta", "Ta", "Ta", "Ta", "Ta", "Ta", "Ta", "Ta", "Ta", "Ta", "Ta", "Ta", "Ta", "Ta", "Ta", "Ta", "Ta", "Ta", "Ta", "Ta", "Ta", "Ta", "Ta", "Ta", "Ta", "Ta", "Ta", "Ta", "Ta", "Ta", "Ta", "Ta", "Ta", "Ta", "Ta", "Ta", "Ta", "Ta", "Ta", "Ta", "Ta", "Ta", "Ta", "Ta", "Ta", "Ta", "Ta", "Ta"], "cell": [[13.2208, 0.0, 0.0], [0.0, 13.2208, 0.0], [0.0, 0.0, 13.2208]], "positions": [[-0.0, -0.0, -0.0], [1.6526, 1.6526, 1.6526], [-0.0, -0.0, 3.3052], [1.6526, 1.6526, 4.9578], [-0.0, -0.0, 6.6104], [1.6526, 1.6526, 8.263], [-0.0, -0.0, 9.9156], [1.6526, 1.6526, 11.5682], [-0.0, 3.3052, -0.0], [1.6526, 4.9578, 1.6526], [-0.0, 3.3052, 3.3052], [1.6526, 4.9578, 4.9578], [-0.0, 3.3052, 6.6104], [1.6526, 4.9578, 8.263], [-0.0, 3.3052, 9.9156], [1.6526, 4.9578, 11.5682], [-0.0, 6.6104, -0.0], [1.6526, 8.263, 1.6526], [-0.0, 6.6104, 3.3052], [1.6526, 8.263, 4.9578], [-0.0, 6.6104, 6.6104], [1.6526, 8.263, 8.263], [-0.0, 6.6104, 9.9156], [1.6526, 8.263, 11.5682], [-0.0, 9.9156, -0.0], [1.6526, 11.5682, 1.6526], [-0.0, 9.9156, 3.3052], [1.6526, 11.5682, 4.9578], [-0.0, 9.9156, 6.6104], [1.6526, 11.5682, 8.263], [-0.0, 9.9156, 9.9156], [1.6526, 11.5682, 11.5682], [3.3052, -0.0, -0.0], [4.9578, 1.6526, 1.6526], [3.3052, -0.0, 3.3052], [4.9578, 1.6526, 4.9578], [3.3052, -0.0, 6.6104], [4.9578, 1.6526, 8.263], [3.3052, -0.0, 9.9156], [4.9578, 1.6526, 11.5682], [3.3052, 3.3052, -0.0], [4.9578, 4.9578, 1.6526], [3.3052, 3.3052, 3.3052], [4.9578, 4.9578, 4.9578], [3.3052, 3.3052, 6.6104], [4.9578, 4.9578, 8.263], [3.3052, 3.3052, 9.9156], [4.9578, 4.9578, 11.5682], [3.3052, 6.6104, -0.0], [4.9578, 8.263, 1.6526], [3.3052, 6.6104, 3.3052], [4.9578, 8.263, 4.9578], [3.3052, 6.6104, 6.6104], [4.9578, 8.263, 8.263], [3.3052, 6.6104, 9.9156], [4.9578, 8.263, 11.5682], [3.3052, 9.9156, -0.0], [4.9578, 11.5682, 1.6526], [3.3052, 9.9156, 3.3052], [4.9578, 11.5682, 4.9578], [3.3052, 9.9156, 6.6104], [4.9578, 11.5682, 8.263], [3.3052, 9.9156, 9.9156], [4.9578, 11.5682, 11.5682], [6.6104, -0.0, -0.0], [8.263, 1.6526, 1.6526], [6.6104, -0.0, 3.3052], [8.263, 1.6526, 4.9578], [6.6104, -0.0, 6.6104], [8.263, 1.6526, 8.263], [6.6104, -0.0, 9.9156], [8.263, 1.6526, 11.5682], [6.6104, 3.3052, -0.0], [8.263, 4.9578, 1.6526], [6.6104, 3.3052, 3.3052], [8.263, 4.9578, 4.9578], [6.6104, 3.3052, 6.6104], [8.263, 4.9578, 8.263], [6.6104, 3.3052, 9.9156], [8.263, 4.9578, 11.5682], [6.6104, 6.6104, -0.0], [8.263, 8.263, 1.6526], [6.6104, 6.6104, 3.3052], [8.263, 8.263, 4.9578], [6.6104, 6.6104, 6.6104], [8.263, 8.263, 8.263], [6.6104, 6.6104, 9.9156], [8.263, 8.263, 11.5682], [6.6104, 9.9156, -0.0], [8.263, 11.5682, 1.6526], [6.6104, 9.9156, 3.3052], [8.263, 11.5682, 4.9578], [6.6104, 9.9156, 6.6104], [8.263, 11.5682, 8.263], [6.6104, 9.9156, 9.9156], [8.263, 11.5682, 11.5682], [9.9156, -0.0, -0.0], [11.5682, 1.6526, 1.6526], [9.9156, -0.0, 3.3052], [11.5682, 1.6526, 4.9578], [9.9156, -0.0, 6.6104], [11.5682, 1.6526, 8.263], [9.9156, -0.0, 9.9156], [11.5682, 1.6526, 11.5682], [9.9156, 3.3052, -0.0], [11.5682, 4.9578, 1.6526], [9.9156, 3.3052, 3.3052], [11.5682, 4.9578, 4.9578], [9.9156, 3.3052, 6.6104], [11.5682, 4.9578, 8.263], [9.9156, 3.3052, 9.9156], [11.5682, 4.9578, 11.5682], [9.9156, 6.6104, -0.0], [11.5682, 8.263, 1.6526], [9.9156, 6.6104, 3.3052], [11.5682, 8.263, 4.9578], [9.9156, 6.6104, 6.6104], [11.5682, 8.263, 8.263], [9.9156, 6.6104, 9.9156], [11.5682, 8.263, 11.5682], [9.9156, 9.9156, -0.0], [11.5682, 11.5682, 1.6526], [9.9156, 9.9156, 3.3052], [11.5682, 11.5682, 4.9578], [9.9156, 9.9156, 6.6104], [11.5682, 11.5682, 8.263], [9.9156, 9.9156, 9.9156], [11.5682, 11.5682, 11.5682]]}}, {"cell": "grain with one F", "site": "interstitial, 6 neighbours at 2.06–2.40 Å and the next at 3.70", "energy_from_the_grain_eV": 0.0, "k_mesh": [4, 4, 4], "energy_eV": -1273681.1513825187, "stress_GPa": [[-1.1753, -0.0, -0.0], [-0.0, -0.7618, -0.0], [-0.0, -0.0, -0.7618]], "total_site_moment_bohr_magnetons": 0.0, "start_made_by": "relaxation in the learned potential PET-OMat", "start_angstrom": {"symbols": ["Ta", "Ta", "Ta", "Ta", "Ta", "Ta", "Ta", "Ta", "Ta", "Ta", "Ta", "Ta", "Ta", "Ta", "Ta", "Ta", "Ta", "Ta", "Ta", "Ta", "Ta", "Ta", "Ta", "Ta", "Ta", "Ta", "Ta", "Ta", "Ta", "Ta", "Ta", "Ta", "Ta", "Ta", "Ta", "Ta", "Ta", "Ta", "Ta", "Ta", "Ta", "Ta", "Ta", "Ta", "Ta", "Ta", "Ta", "Ta", "Ta", "Ta", "Ta", "Ta", "Ta", "Ta", "Ta", "Ta", "Ta", "Ta", "Ta", "Ta", "Ta", "Ta", "Ta", "Ta", "Ta", "Ta", "Ta", "Ta", "Ta", "Ta", "Ta", "Ta", "Ta", "Ta", "Ta", "Ta", "Ta", "Ta", "Ta", "Ta", "Ta", "Ta", "Ta", "Ta", "Ta", "Ta", "Ta", "Ta", "Ta", "Ta", "Ta", "Ta", "Ta", "Ta", "Ta", "Ta", "Ta", "Ta", "Ta", "Ta", "Ta", "Ta", "Ta", "Ta", "Ta", "Ta", "Ta", "Ta", "Ta", "Ta", "Ta", "Ta", "Ta", "Ta", "Ta", "Ta", "Ta", "Ta", "Ta", "Ta", "Ta", "Ta", "Ta", "Ta", "Ta", "Ta", "Ta", "Ta", "F"], "cell": [[13.2208, 0.0, 0.0], [0.0, 13.2208, 0.0], [0.0, 0.0, 13.2208]], "positions": [[-0.418129, 0.001288, 0.004482], [1.653246, 1.706839, 1.710033], [-0.010688, 0.001288, 3.291553], [1.653246, 1.649948, 4.948569], [0.008485, 0.001288, 6.614882], [1.653246, 1.649948, 8.281194], [-0.010688, 0.001288, 9.93821], [1.653246, 1.706839, 11.51973], [-0.010688, 3.288359, 0.004482], [1.653246, 4.945375, 1.653142], [0.00958, 3.318669, 3.321863], [1.653246, 4.965847, 4.969041], [0.00786, 3.301963, 6.614882], [1.653246, 4.965847, 8.260722], [0.00958, 3.318669, 9.9079], [1.653246, 4.945375, 11.576621], [0.008485, 6.611688, 0.004482], [1.653246, 8.278, 1.653142], [0.00786, 6.611688, 3.305157], [1.653246, 8.257528, 4.969041], [-0.001926, 6.611688, 6.614882], [1.653246, 8.257528, 8.260722], [0.00786, 6.611688, 9.924606], [1.653246, 8.278, 11.576621], [-0.010688, 9.935016, 0.004482], [1.653246, 11.516536, 1.710033], [0.00958, 9.904706, 3.321863], [1.653246, 11.573428, 4.948569], [0.00786, 9.921412, 6.614882], [1.653246, 11.573428, 8.281194], [0.00958, 9.904706, 9.9079], [1.653246, 11.516536, 11.51973], [3.72462, 0.001288, 0.004482], [5.015305, 1.695958, 1.699152], [3.317179, 0.001288, 3.291553], [4.951414, 1.648179, 4.970504], [3.298006, 0.001288, 6.614882], [4.951414, 1.648179, 8.259259], [3.317179, 0.001288, 9.93821], [5.015305, 1.695958, 11.530611], [3.317179, 3.288359, 0.004482], [4.951414, 4.96731, 1.651373], [3.296911, 3.318669, 3.321863], [4.95411, 4.960174, 4.963368], [3.298631, 3.301963, 6.614882], [4.95411, 4.960174, 8.266395], [3.296911, 3.318669, 9.9079], [4.951414, 4.96731, 11.578391], [3.298006, 6.611688, 0.004482], [4.951414, 8.256065, 1.651373], [3.298631, 6.611688, 3.305157], [4.95411, 8.263201, 4.963368], [3.308417, 6.611688, 6.614882], [4.95411, 8.263201, 8.266395], [3.298631, 6.611688, 9.924606], [4.951414, 8.256065, 11.578391], [3.317179, 9.935016, 0.004482], [5.015305, 11.527417, 1.699152], [3.296911, 9.904706, 3.321863], [4.951414, 11.575197, 4.970504], [3.298631, 9.921412, 6.614882], [4.951414, 11.575197, 8.259259], [3.296911, 9.904706, 9.9079], [5.015305, 11.527417, 11.530611], [6.656037, 0.001288, 0.004482], [8.263646, 1.672538, 1.675732], [6.631999, 0.001288, 3.337553], [8.263646, 1.657124, 4.974562], [6.606949, 0.001288, 6.614882], [8.263646, 1.657124, 8.255201], [6.631999, 0.001288, 9.89221], [8.263646, 1.672538, 11.554032], [6.631999, 3.334359, 0.004482], [8.263646, 4.971368, 1.660318], [6.615568, 3.319599, 3.322793], [8.263646, 4.964691, 4.967885], [6.60553, 3.309326, 6.614882], [8.263646, 4.964691, 8.261878], [6.615568, 3.319599, 9.90697], [8.263646, 4.971368, 11.569445], [6.606949, 6.611688, 0.004482], [8.263646, 8.252007, 1.660318], [6.60553, 6.611688, 3.31252], [8.263646, 8.258684, 4.967885], [6.604953, 6.611688, 6.614882], [8.263646, 8.258684, 8.261878], [6.60553, 6.611688, 9.917243], [8.263646, 8.252007, 11.569445], [6.631999, 9.889017, 0.004482], [8.263646, 11.550838, 1.675732], [6.615568, 9.903776, 3.322793], [8.263646, 11.566251, 4.974562], [6.60553, 9.914049, 6.614882], [8.263646, 11.566251, 8.255201], [6.615568, 9.903776, 9.90697], [8.263646, 11.550838, 11.554032], [9.871254, 0.001288, 0.004482], [11.511986, 1.695958, 1.699152], [9.895292, 0.001288, 3.337553], [11.575877, 1.648179, 4.970504], [9.920342, 0.001288, 6.614882], [11.575877, 1.648179, 8.259259], [9.895292, 0.001288, 9.89221], [11.511986, 1.695958, 11.530611], [9.895292, 3.334359, 0.004482], [11.575877, 4.96731, 1.651373], [9.911723, 3.319599, 3.322793], [11.573181, 4.960174, 4.963368], [9.921761, 3.309326, 6.614882], [11.573181, 4.960174, 8.266395], [9.911723, 3.319599, 9.90697], [11.575877, 4.96731, 11.578391], [9.920342, 6.611688, 0.004482], [11.575877, 8.256065, 1.651373], [9.921761, 6.611688, 3.31252], [11.573181, 8.263201, 4.963368], [9.922338, 6.611688, 6.614882], [11.573181, 8.263201, 8.266395], [9.921761, 6.611688, 9.917243], [11.575877, 8.256065, 11.578391], [9.895292, 9.889017, 0.004482], [11.511986, 11.527417, 1.699152], [9.911723, 9.903776, 3.322793], [11.575877, 11.575197, 4.970504], [9.921761, 9.914049, 6.614882], [11.575877, 11.575197, 8.259259], [9.911723, 9.903776, 9.90697], [11.511986, 11.527417, 11.530611], [1.653246, 0.001288, 0.004482]]}, "relaxed_by_dft_angstrom": {"symbols": ["Ta", "Ta", "Ta", "Ta", "Ta", "Ta", "Ta", "Ta", "Ta", "Ta", "Ta", "Ta", "Ta", "Ta", "Ta", "Ta", "Ta", "Ta", "Ta", "Ta", "Ta", "Ta", "Ta", "Ta", "Ta", "Ta", "Ta", "Ta", "Ta", "Ta", "Ta", "Ta", "Ta", "Ta", "Ta", "Ta", "Ta", "Ta", "Ta", "Ta", "Ta", "Ta", "Ta", "Ta", "Ta", "Ta", "Ta", "Ta", "Ta", "Ta", "Ta", "Ta", "Ta", "Ta", "Ta", "Ta", "Ta", "Ta", "Ta", "Ta", "Ta", "Ta", "Ta", "Ta", "Ta", "Ta", "Ta", "Ta", "Ta", "Ta", "Ta", "Ta", "Ta", "Ta", "Ta", "Ta", "Ta", "Ta", "Ta", "Ta", "Ta", "Ta", "Ta", "Ta", "Ta", "Ta", "Ta", "Ta", "Ta", "Ta", "Ta", "Ta", "Ta", "Ta", "Ta", "Ta", "Ta", "Ta", "Ta", "Ta", "Ta", "Ta", "Ta", "Ta", "Ta", "Ta", "Ta", "Ta", "Ta", "Ta", "Ta", "Ta", "Ta", "Ta", "Ta", "Ta", "Ta", "Ta", "Ta", "Ta", "Ta", "Ta", "Ta", "Ta", "Ta", "Ta", "Ta", "Ta", "F"], "cell": [[13.2208, 0.0, 0.0], [0.0, 13.2208, 0.0], [0.0, 0.0, 13.2208]], "positions": [[-0.41093, 0.001288, 0.004482], [1.653246, 1.696921, 1.700115], [-0.00828, 0.001288, 3.313693], [1.653246, 1.657798, 4.948738], [0.012509, 0.001288, 6.614882], [1.653246, 1.657798, 8.281026], [-0.00828, 0.001288, 9.91607], [1.653246, 1.696921, 11.529649], [-0.00828, 3.310499, 0.004482], [1.653246, 4.945544, 1.660991], [0.002663, 3.315553, 3.318747], [1.653246, 4.964999, 4.968193], [0.005714, 3.303676, 6.614882], [1.653246, 4.964999, 8.261571], [0.002663, 3.315553, 9.911017], [1.653246, 4.945544, 11.568772], [0.012509, 6.611688, 0.004482], [1.653246, 8.277832, 1.660991], [0.005714, 6.611688, 3.30687], [1.653246, 8.258377, 4.968193], [8.2e-05, 6.611688, 6.614882], [1.653246, 8.258377, 8.261571], [0.005714, 6.611688, 9.922893], [1.653246, 8.277832, 11.568772], [-0.00828, 9.912876, 0.004482], [1.653246, 11.526455, 1.700115], [0.002663, 9.907823, 3.318747], [1.653246, 11.565578, 4.948738], [0.005714, 9.919699, 6.614882], [1.653246, 11.565578, 8.281026], [0.002663, 9.907823, 9.911017], [1.653246, 11.526455, 11.529649], [3.717421, 0.001288, 0.004482], [5.015122, 1.689758, 1.692952], [3.314771, 0.001288, 3.313693], [4.953189, 1.654472, 4.97103], [3.293982, 0.001288, 6.614882], [4.953189, 1.654472, 8.258733], [3.314771, 0.001288, 9.91607], [5.015122, 1.689758, 11.536811], [3.314771, 3.310499, 0.004482], [4.953189, 4.967836, 1.657666], [3.303829, 3.315553, 3.318747], [4.953392, 4.959335, 4.962529], [3.300778, 3.303676, 6.614882], [4.953392, 4.959335, 8.267234], [3.303829, 3.315553, 9.911017], [4.953189, 4.967836, 11.572098], [3.293982, 6.611688, 0.004482], [4.953189, 8.255539, 1.657666], [3.300778, 6.611688, 3.30687], [4.953392, 8.264041, 4.962529], [3.306409, 6.611688, 6.614882], [4.953392, 8.264041, 8.267234], [3.300778, 6.611688, 9.922893], [4.953189, 8.255539, 11.572098], [3.314771, 9.912876, 0.004482], [5.015122, 11.533617, 1.692952], [3.303829, 9.907823, 3.318747], [4.953189, 11.568904, 4.97103], [3.300778, 9.919699, 6.614882], [4.953189, 11.568904, 8.258733], [3.303829, 9.907823, 9.911017], [5.015122, 11.533617, 11.536811], [6.665283, 0.001288, 0.004482], [8.263646, 1.677268, 1.680462], [6.626613, 0.001288, 3.336665], [8.263646, 1.650552, 4.97647], [6.603465, 0.001288, 6.614882], [8.263646, 1.650552, 8.253293], [6.626613, 0.001288, 9.893098], [8.263646, 1.677268, 11.549301], [6.626613, 3.333471, 0.004482], [8.263646, 4.973276, 1.653746], [6.620037, 3.317989, 3.321183], [8.263646, 4.963682, 4.966876], [6.606978, 3.310394, 6.614882], [8.263646, 4.963682, 8.262887], [6.620037, 3.317989, 9.908581], [8.263646, 4.973276, 11.576017], [6.603465, 6.611688, 0.004482], [8.263646, 8.250099, 1.653746], [6.606978, 6.611688, 3.313588], [8.263646, 8.259693, 4.966876], [6.605429, 6.611688, 6.614882], [8.263646, 8.259693, 8.262887], [6.606978, 6.611688, 9.916175], [8.263646, 8.250099, 11.576017], [6.626613, 9.889904, 0.004482], [8.263646, 11.546107, 1.680462], [6.620037, 9.905387, 3.321183], [8.263646, 11.572823, 4.97647], [6.606978, 9.912981, 6.614882], [8.263646, 11.572823, 8.253293], [6.620037, 9.905387, 9.908581], [8.263646, 11.546107, 11.549301], [9.862008, 0.001288, 0.004482], [11.512169, 1.689758, 1.692952], [9.900678, 0.001288, 3.336665], [11.574103, 1.654472, 4.97103], [9.923826, 0.001288, 6.614882], [11.574103, 1.654472, 8.258733], [9.900678, 0.001288, 9.893098], [11.512169, 1.689758, 11.536811], [9.900678, 3.333471, 0.004482], [11.574103, 4.967836, 1.657666], [9.907254, 3.317989, 3.321183], [11.5739, 4.959335, 4.962529], [9.920314, 3.310394, 6.614882], [11.5739, 4.959335, 8.267234], [9.907254, 3.317989, 9.908581], [11.574103, 4.967836, 11.572098], [9.923826, 6.611688, 0.004482], [11.574103, 8.255539, 1.657666], [9.920314, 6.611688, 3.313588], [11.5739, 8.264041, 4.962529], [9.921863, 6.611688, 6.614882], [11.5739, 8.264041, 8.267234], [9.920314, 6.611688, 9.916175], [11.574103, 8.255539, 11.572098], [9.900678, 9.889904, 0.004482], [11.512169, 11.533617, 1.692952], [9.907254, 9.905387, 3.321183], [11.574103, 11.568904, 4.97103], [9.920314, 9.912981, 6.614882], [11.574103, 11.568904, 8.258733], [9.907254, 9.905387, 9.908581], [11.512169, 11.533617, 11.536811], [1.653246, 0.001288, 0.004482]]}}, {"cell": "clean Σ11(332) tilt boundary", "k_mesh": [4, 6, 1], "energy_eV": -795537.3763485311, "stress_GPa": [[-1.1712, 0.0, -0.0], [0.0, -0.2354, -0.0], [-0.0, -0.0, 0.5971]], "total_site_moment_bohr_magnetons": 0.0, "start_made_by": "relaxation in the learned potential PET-OMat", "start_angstrom": {"symbols": ["Ta", "Ta", "Ta", "Ta", "Ta", "Ta", "Ta", "Ta", "Ta", "Ta", "Ta", "Ta", "Ta", "Ta", "Ta", "Ta", "Ta", "Ta", "Ta", "Ta", "Ta", "Ta", "Ta", "Ta", "Ta", "Ta", "Ta", "Ta", "Ta", "Ta", "Ta", "Ta", "Ta", "Ta", "Ta", "Ta", "Ta", "Ta", "Ta", "Ta", "Ta", "Ta", "Ta", "Ta", "Ta", "Ta", "Ta", "Ta", "Ta", "Ta", "Ta", "Ta", "Ta", "Ta", "Ta", "Ta", "Ta", "Ta", "Ta", "Ta", "Ta", "Ta", "Ta", "Ta", "Ta", "Ta", "Ta", "Ta", "Ta", "Ta", "Ta", "Ta", "Ta", "Ta", "Ta", "Ta", "Ta", "Ta", "Ta", "Ta"], "cell": [[9.348517, -0.0, 0.0], [0.0, 5.481054, 0.0], [0.0, 0.0, 28.438871]], "positions": [[5.85317, 3.288017, 21.998238], [8.190299, 1.697845, 22.157247], [5.85317, 0.303761, 23.309575], [8.190299, 4.204985, 23.75922], [5.85317, 2.772866, 24.645534], [8.190299, 1.244891, 25.220324], [5.85317, 5.255271, 26.006333], [8.190299, 3.755041, 26.669525], [5.85317, 2.259734, 27.398179], [8.190299, 0.774273, 28.089296], [1.178911, 4.753083, 0.368578], [3.51604, 3.267622, 1.059695], [1.178911, 1.772315, 1.788349], [3.51604, 0.272085, 2.45154], [1.178911, 4.282465, 3.23755], [3.51604, 2.75449, 3.81234], [1.178911, 1.322371, 4.698653], [3.51604, 5.223596, 5.148298], [1.178911, 3.829511, 6.300626], [3.51604, 2.239339, 6.459635], [5.85317, 0.54749, 20.679071], [3.51604, 4.438372, 20.520062], [5.85317, 3.044288, 19.367734], [3.51604, 1.464458, 18.918089], [5.85317, 0.032339, 18.031776], [3.51604, 3.985418, 17.456985], [5.85317, 2.514744, 16.670976], [3.51604, 1.014514, 16.007784], [5.85317, 5.000261, 15.27913], [3.51604, 3.5148, 14.588013], [5.85317, 2.012556, 13.86986], [3.51604, 0.527095, 13.178743], [5.85317, 4.512842, 12.450089], [3.51604, 3.012612, 11.786898], [5.85317, 1.541938, 11.000888], [3.51604, 5.495017, 10.426098], [5.85317, 4.062898, 9.539785], [3.51604, 2.483068, 9.09014], [5.85317, 1.088984, 7.937812], [3.51604, 4.979866, 7.778803], [1.178911, 3.288017, 21.998238], [3.51604, 1.697845, 22.157247], [1.178911, 0.303761, 23.309575], [3.51604, 4.204985, 23.75922], [1.178911, 2.772866, 24.645534], [3.51604, 1.244891, 25.220324], [1.178911, 5.255271, 26.006333], [3.51604, 3.755041, 26.669525], [1.178911, 2.259734, 27.398179], [3.51604, 0.774273, 28.089296], [5.85317, 4.753083, 0.368578], [8.190299, 3.267622, 1.059695], [5.85317, 1.772315, 1.788349], [8.190299, 0.272085, 2.45154], [5.85317, 4.282465, 3.23755], [8.190299, 2.75449, 3.81234], [5.85317, 1.322371, 4.698653], [8.190299, 5.223596, 5.148298], [5.85317, 3.829511, 6.300626], [8.190299, 2.239339, 6.459635], [1.178911, 0.54749, 20.679071], [8.190299, 4.438372, 20.520062], [1.178911, 3.044288, 19.367734], [8.190299, 1.464458, 18.918089], [1.178911, 0.032339, 18.031776], [8.190299, 3.985418, 17.456985], [1.178911, 2.514744, 16.670976], [8.190299, 1.014514, 16.007784], [1.178911, 5.000261, 15.27913], [8.190299, 3.5148, 14.588013], [1.178911, 2.012556, 13.86986], [8.190299, 0.527095, 13.178743], [1.178911, 4.512842, 12.450089], [8.190299, 3.012612, 11.786898], [1.178911, 1.541938, 11.000888], [8.190299, 5.495017, 10.426098], [1.178911, 4.062898, 9.539785], [8.190299, 2.483068, 9.09014], [1.178911, 1.088984, 7.937812], [8.190299, 4.979866, 7.778803]]}, "relaxed_by_dft_angstrom": {"symbols": ["Ta", "Ta", "Ta", "Ta", "Ta", "Ta", "Ta", "Ta", "Ta", "Ta", "Ta", "Ta", "Ta", "Ta", "Ta", "Ta", "Ta", "Ta", "Ta", "Ta", "Ta", "Ta", "Ta", "Ta", "Ta", "Ta", "Ta", "Ta", "Ta", "Ta", "Ta", "Ta", "Ta", "Ta", "Ta", "Ta", "Ta", "Ta", "Ta", "Ta", "Ta", "Ta", "Ta", "Ta", "Ta", "Ta", "Ta", "Ta", "Ta", "Ta", "Ta", "Ta", "Ta", "Ta", "Ta", "Ta", "Ta", "Ta", "Ta", "Ta", "Ta", "Ta", "Ta", "Ta", "Ta", "Ta", "Ta", "Ta", "Ta", "Ta", "Ta", "Ta", "Ta", "Ta", "Ta", "Ta", "Ta", "Ta", "Ta", "Ta"], "cell": [[9.348517, 0.0, 0.0], [0.0, 5.481054, 0.0], [0.0, 0.0, 28.438871]], "positions": [[5.85317, 3.276907, 22.007312], [8.190299, 1.690925, 22.125969], [5.85317, 0.286751, 23.280063], [8.190299, 4.209502, 23.778379], [5.85317, 2.76092, 24.634595], [8.190299, 1.24872, 25.24678], [5.85317, 5.25203, 25.992654], [8.190299, 3.761861, 26.69059], [5.85317, 2.259478, 27.392755], [8.190299, 0.776285, 28.102519], [1.178911, 4.751072, 0.355355], [3.51604, 3.267878, 1.065118], [1.178911, 1.765496, 1.767283], [3.51604, 0.275326, 2.46522], [1.178911, 4.278636, 3.211094], [3.51604, 2.766436, 3.823278], [1.178911, 1.317854, 4.679494], [3.51604, 5.240605, 5.17781], [1.178911, 3.836431, 6.331905], [3.51604, 2.250449, 6.450561], [5.85317, 0.53638, 20.669997], [3.51604, 4.431452, 20.55134], [5.85317, 3.027278, 19.397246], [3.51604, 1.468975, 18.89893], [5.85317, 0.020393, 18.042714], [3.51604, 3.989247, 17.430529], [5.85317, 2.511503, 16.684655], [3.51604, 1.021334, 15.986719], [5.85317, 5.000005, 15.284554], [3.51604, 3.516812, 14.57479], [5.85317, 2.010545, 13.883083], [3.51604, 0.527351, 13.17332], [5.85317, 4.506023, 12.471155], [3.51604, 3.015853, 11.773218], [5.85317, 1.538109, 11.027344], [3.51604, 5.506963, 10.41516], [5.85317, 4.058381, 9.558944], [3.51604, 2.500078, 9.060628], [5.85317, 1.095904, 7.906533], [3.51604, 4.990976, 7.787877], [1.178911, 3.276907, 22.007312], [3.51604, 1.690925, 22.125969], [1.178911, 0.286751, 23.280063], [3.51604, 4.209502, 23.778379], [1.178911, 2.76092, 24.634595], [3.51604, 1.24872, 25.24678], [1.178911, 5.25203, 25.992654], [3.51604, 3.761861, 26.69059], [1.178911, 2.259478, 27.392755], [3.51604, 0.776285, 28.102519], [5.85317, 4.751072, 0.355355], [8.190299, 3.267878, 1.065118], [5.85317, 1.765496, 1.767283], [8.190299, 0.275326, 2.46522], [5.85317, 4.278636, 3.211094], [8.190299, 2.766436, 3.823278], [5.85317, 1.317854, 4.679494], [8.190299, 5.240605, 5.17781], [5.85317, 3.836431, 6.331905], [8.190299, 2.250449, 6.450561], [1.178911, 0.53638, 20.669997], [8.190299, 4.431452, 20.55134], [1.178911, 3.027278, 19.397246], [8.190299, 1.468975, 18.89893], [1.178911, 0.020393, 18.042714], [8.190299, 3.989247, 17.430529], [1.178911, 2.511503, 16.684655], [8.190299, 1.021334, 15.986719], [1.178911, 5.000005, 15.284554], [8.190299, 3.516812, 14.57479], [1.178911, 2.010545, 13.883083], [8.190299, 0.527351, 13.17332], [1.178911, 4.506023, 12.471155], [8.190299, 3.015853, 11.773218], [1.178911, 1.538109, 11.027344], [8.190299, 5.506963, 10.41516], [1.178911, 4.058381, 9.558944], [8.190299, 2.500078, 9.060628], [1.178911, 1.095904, 7.906533], [8.190299, 4.990976, 7.787877]]}}, {"cell": "Σ11(332) tilt boundary with one F", "site": "interstitial, with like sites only 3.03 Å apart, 5 neighbours at 2.14–2.27 Å and the next at 3.42", "energy_from_the_grain_eV": -0.891, "k_mesh": [4, 6, 1], "energy_eV": -796346.9035469008, "stress_GPa": [[-1.8463, -0.0, -0.0], [-0.0, -1.1197, 0.2759], [-0.0, 0.2759, -1.3406]], "total_site_moment_bohr_magnetons": 0.0, "start_made_by": "relaxation in the learned potential PET-OMat", "start_angstrom": {"symbols": ["Ta", "Ta", "Ta", "Ta", "Ta", "Ta", "Ta", "Ta", "Ta", "Ta", "Ta", "Ta", "Ta", "Ta", "Ta", "Ta", "Ta", "Ta", "Ta", "Ta", "Ta", "Ta", "Ta", "Ta", "Ta", "Ta", "Ta", "Ta", "Ta", "Ta", "Ta", "Ta", "Ta", "Ta", "Ta", "Ta", "Ta", "Ta", "Ta", "Ta", "Ta", "Ta", "Ta", "Ta", "Ta", "Ta", "Ta", "Ta", "Ta", "Ta", "Ta", "Ta", "Ta", "Ta", "Ta", "Ta", "Ta", "Ta", "Ta", "Ta", "Ta", "Ta", "Ta", "Ta", "Ta", "Ta", "Ta", "Ta", "Ta", "Ta", "Ta", "Ta", "Ta", "Ta", "Ta", "Ta", "Ta", "Ta", "Ta", "Ta", "F"], "cell": [[9.348517, 0.0, 0.0], [0.0, 5.481054, 0.0], [0.0, 0.0, 28.438871]], "positions": [[5.850705, 3.291235, 22.014551], [8.188186, 1.708499, 22.098346], [5.850705, 0.314823, 23.273494], [8.189177, 4.241221, 23.753522], [5.850705, 2.792687, 24.619781], [8.190902, 1.28459, 25.217159], [5.850705, 5.290029, 25.964247], [8.192348, 3.803285, 26.655341], [5.850705, 2.302961, 27.349246], [8.201224, 0.82284, 28.05996], [1.176447, 4.809793, 0.329988], [3.491091, 3.324242, 1.023905], [1.176447, 1.823099, 1.730638], [3.50874, 0.346946, 2.419545], [1.176447, 4.322393, 3.190693], [3.503675, 2.840766, 3.809359], [1.176447, 1.394908, 4.666128], [3.432369, 5.312916, 5.162062], [1.176447, 3.74464, 6.43932], [3.593267, 2.252717, 6.47366], [5.850705, 0.519743, 20.679816], [3.513145, 4.415742, 20.543712], [5.850705, 2.998659, 19.419119], [3.512677, 1.443187, 18.911979], [5.850705, -0.016224, 18.0673], [3.510187, 3.955501, 17.455721], [5.850705, 2.471266, 16.720391], [3.508793, 0.978805, 16.022952], [5.850705, 4.951042, 15.330673], [3.507555, 3.465231, 14.618541], [5.850705, 1.950317, 13.947314], [3.493337, 0.468004, 13.226723], [5.850705, 4.433861, 12.557169], [3.495166, 2.959496, 11.832955], [5.850705, 1.457598, 11.189402], [3.53623, 5.429615, 10.465294], [5.850705, 3.924258, 9.685598], [3.423747, 2.419991, 9.108091], [5.850705, 1.018356, 8.401082], [3.590821, 4.932834, 7.803332], [1.176447, 3.29312, 22.015807], [3.513225, 1.708499, 22.098346], [1.176447, 0.318273, 23.276114], [3.512234, 4.241221, 23.753522], [1.176447, 2.797538, 24.623735], [3.510509, 1.28459, 25.217159], [1.176447, 5.295797, 25.972551], [3.509063, 3.803285, 26.655341], [1.176447, 2.312303, 27.366109], [3.500186, 0.82284, 28.05996], [5.850705, 4.797727, 0.287204], [8.210319, 3.324242, 1.023905], [5.850705, 1.816348, 1.659507], [8.19267, 0.346946, 2.419545], [5.850705, 4.324242, 3.067796], [8.197736, 2.840766, 3.809359], [5.850705, 1.33534, 4.38906], [8.269042, 5.312916, 5.162062], [5.850705, 4.265334, 6.006112], [8.108144, 2.252717, 6.47366], [1.176447, 0.521106, 20.680935], [8.188266, 4.415742, 20.543712], [1.176447, 3.000897, 19.41758], [8.188734, 1.443187, 18.911979], [1.176447, -0.011829, 18.065985], [8.191224, 3.955501, 17.455721], [1.176447, 2.474285, 16.713719], [8.192618, 0.978805, 16.022952], [1.176447, 4.95812, 15.315359], [8.193855, 3.465231, 14.618541], [1.176447, 1.965643, 13.917136], [8.208074, 0.468004, 13.226723], [1.176447, 4.458224, 12.507836], [8.206244, 2.959496, 11.832955], [1.176447, 1.47996, 11.048943], [8.16518, 5.429615, 10.465294], [1.176447, 4.046414, 9.599987], [8.277664, 2.419991, 9.108091], [1.176447, 1.002299, 7.722606], [8.11059, 4.932834, 7.803332], [5.850705, 2.182055, 6.528888]]}, "relaxed_by_dft_angstrom": {"symbols": ["Ta", "Ta", "Ta", "Ta", "Ta", "Ta", "Ta", "Ta", "Ta", "Ta", "Ta", "Ta", "Ta", "Ta", "Ta", "Ta", "Ta", "Ta", "Ta", "Ta", "Ta", "Ta", "Ta", "Ta", "Ta", "Ta", "Ta", "Ta", "Ta", "Ta", "Ta", "Ta", "Ta", "Ta", "Ta", "Ta", "Ta", "Ta", "Ta", "Ta", "Ta", "Ta", "Ta", "Ta", "Ta", "Ta", "Ta", "Ta", "Ta", "Ta", "Ta", "Ta", "Ta", "Ta", "Ta", "Ta", "Ta", "Ta", "Ta", "Ta", "Ta", "Ta", "Ta", "Ta", "Ta", "Ta", "Ta", "Ta", "Ta", "Ta", "Ta", "Ta", "Ta", "Ta", "Ta", "Ta", "Ta", "Ta", "Ta", "Ta", "F"], "cell": [[9.348517, 0.0, 0.0], [0.0, 5.481054, 0.0], [0.0, 0.0, 28.438871]], "positions": [[5.850705, 3.278313, 22.009965], [8.187965, 1.697983, 22.106589], [5.850705, 0.303275, 23.278344], [8.190764, 4.231308, 23.750679], [5.850705, 2.784987, 24.615317], [8.189541, 1.27791, 25.210834], [5.850705, 5.28166, 25.964005], [8.191397, 3.798589, 26.65195], [5.850705, 2.302095, 27.34274], [8.199534, 0.819158, 28.05463], [1.176447, 4.802266, 0.326543], [3.492169, 3.319473, 1.018431], [1.176447, 1.811548, 1.734736], [3.506508, 0.336664, 2.407871], [1.176447, 4.311713, 3.197406], [3.487066, 2.829551, 3.793974], [1.176447, 1.393522, 4.679952], [3.441361, 5.290126, 5.129053], [1.176447, 3.74055, 6.436848], [3.594233, 2.250766, 6.473991], [5.850705, 0.518021, 20.686692], [3.513955, 4.414149, 20.539989], [5.850705, 2.997338, 19.418959], [3.512467, 1.444592, 18.911931], [5.850705, -0.014752, 18.072667], [3.511752, 3.958814, 17.458772], [5.850705, 2.471429, 16.724217], [3.510521, 0.981275, 16.027969], [5.850705, 4.957574, 15.337643], [3.511799, 3.470299, 14.626405], [5.850705, 1.962037, 13.947579], [3.495394, 0.474736, 13.228313], [5.850705, 4.450786, 12.547827], [3.49752, 2.965693, 11.842791], [5.850705, 1.469548, 11.164122], [3.524853, 5.430335, 10.466183], [5.850705, 3.974192, 9.674248], [3.436841, 2.424232, 9.127079], [5.850705, 1.085202, 8.389345], [3.595, 4.938658, 7.794682], [1.176447, 3.277995, 22.008552], [3.513446, 1.697983, 22.106589], [1.176447, 0.305908, 23.274483], [3.510646, 4.231308, 23.750679], [1.176447, 2.789378, 24.617514], [3.511869, 1.27791, 25.210834], [1.176447, 5.286827, 25.968778], [3.510013, 3.798589, 26.65195], [1.176447, 2.303312, 27.36395], [3.501876, 0.819158, 28.05463], [5.850705, 4.795086, 0.282461], [8.209242, 3.319473, 1.018431], [5.850705, 1.814367, 1.659768], [8.194903, 0.336664, 2.407871], [5.850705, 4.322035, 3.103785], [8.214345, 2.829551, 3.793974], [5.850705, 1.357586, 4.383411], [8.26005, 5.290126, 5.129053], [5.850705, 4.312658, 6.045101], [8.107177, 2.250766, 6.473991], [1.176447, 0.513254, 20.681257], [8.187456, 4.414149, 20.539989], [1.176447, 2.999313, 19.417769], [8.188944, 1.444592, 18.911931], [1.176447, -0.010895, 18.068624], [8.189658, 3.958814, 17.458772], [1.176447, 2.475158, 16.717636], [8.19089, 0.981275, 16.027969], [1.176447, 4.958514, 15.31624], [8.189612, 3.470299, 14.626405], [1.176447, 1.972266, 13.923134], [8.206016, 0.474736, 13.228313], [1.176447, 4.453859, 12.501014], [8.203891, 2.965693, 11.842791], [1.176447, 1.467565, 11.058581], [8.176558, 5.430335, 10.466183], [1.176447, 4.028243, 9.596963], [8.264569, 2.424232, 9.127079], [1.176447, 1.008036, 7.822782], [8.106411, 4.938658, 7.794682], [5.850705, 2.221099, 6.478048]]}}, {"cell": "Σ11(332) tilt boundary with one F", "site": "interstitial, with the grains slid, 6 neighbours at 2.23–2.36 Å and the next at 3.54", "energy_from_the_grain_eV": -0.312, "k_mesh": [4, 6, 1], "energy_eV": -796346.3531085629, "stress_GPa": [[-2.1808, -0.0738, 0.1553], [-0.0738, -1.1263, -0.0594], [0.1553, -0.0594, -0.8814]], "total_site_moment_bohr_magnetons": 0.0, "start_made_by": "relaxation in the learned potential PET-OMat", "start_angstrom": {"symbols": ["Ta", "Ta", "Ta", "Ta", "Ta", "Ta", "Ta", "Ta", "Ta", "Ta", "Ta", "Ta", "Ta", "Ta", "Ta", "Ta", "Ta", "Ta", "Ta", "Ta", "Ta", "Ta", "Ta", "Ta", "Ta", "Ta", "Ta", "Ta", "Ta", "Ta", "Ta", "Ta", "Ta", "Ta", "Ta", "Ta", "Ta", "Ta", "Ta", "Ta", "Ta", "Ta", "Ta", "Ta", "Ta", "Ta", "Ta", "Ta", "Ta", "Ta", "Ta", "Ta", "Ta", "Ta", "Ta", "Ta", "Ta", "Ta", "Ta", "Ta", "Ta", "Ta", "Ta", "Ta", "Ta", "Ta", "Ta", "Ta", "Ta", "Ta", "Ta", "Ta", "Ta", "Ta", "Ta", "Ta", "Ta", "Ta", "Ta", "Ta", "F"], "cell": [[9.348517, 0.0, 0.0], [0.0, 5.481054, 0.0], [0.0, 0.0, 28.438871]], "positions": [[5.828387, 2.742665, 21.861332], [8.18198, 1.224834, 22.375019], [5.854923, -0.269958, 23.187317], [8.182645, 3.736704, 23.876817], [5.85524, 2.23006, 24.58649], [8.181282, 0.753577, 25.302198], [5.848835, 4.731616, 25.987912], [8.183925, 3.252036, 26.701396], [5.851448, 1.754026, 27.409827], [8.187063, 0.254589, 28.081178], [1.176186, 4.262724, 0.404832], [3.51578, 2.739806, 0.988931], [1.182544, 1.299229, 1.850097], [3.521576, -0.268183, 2.328434], [1.189587, 3.811422, 3.439455], [3.527283, 2.24025, 3.629542], [1.194656, 1.071711, 5.06532], [3.53209, 4.986274, 4.963059], [1.19454, 4.055105, 6.711039], [3.533998, 2.482618, 6.226686], [5.894067, 0.294384, 20.49955], [3.506675, 4.191246, 21.020955], [5.863137, 3.303418, 19.263892], [3.448507, 1.531202, 19.696211], [5.843011, 0.401438, 17.859613], [3.458217, 4.478173, 17.337826], [6.024229, 3.086396, 16.452282], [3.480379, 1.459283, 15.860102], [5.865185, 5.531515, 15.174428], [3.53917, 3.991757, 14.500453], [5.883156, 2.50612, 13.787719], [3.523892, 1.000418, 13.082662], [5.886217, 4.989655, 12.412173], [3.531016, 3.514521, 11.687367], [5.87553, 2.002758, 11.016939], [3.533576, 6.011141, 10.286862], [5.870924, 4.497507, 9.594863], [3.531957, 3.019188, 8.888424], [5.870836, 1.535826, 8.103679], [3.532797, 5.496069, 7.573959], [1.183787, 2.733891, 21.838966], [3.492853, 1.205807, 22.474231], [1.14987, -0.275328, 23.182025], [3.501696, 3.742372, 23.906469], [1.155785, 2.227822, 24.582002], [3.505285, 0.759551, 25.322484], [1.166015, 4.72976, 25.98682], [3.508524, 3.255024, 26.708721], [1.170806, 1.75391, 27.408726], [3.511709, 0.25608, 28.084495], [5.854475, 4.263401, 0.404574], [8.19024, 2.737173, 0.988582], [5.857268, 1.299402, 1.85039], [8.195903, -0.269321, 2.326889], [5.863991, 3.811514, 3.439544], [8.201612, 2.23953, 3.629319], [5.868771, 1.071805, 5.065441], [8.206195, 4.986024, 4.961793], [5.86978, 4.055402, 6.711314], [8.207893, 2.481527, 6.226365], [1.098008, 0.270463, 20.499893], [8.177495, 4.163532, 20.968132], [1.263767, 3.287395, 19.197513], [8.188018, 1.779259, 19.200721], [1.233446, 0.589495, 17.871028], [8.221951, 4.495366, 17.672317], [1.151834, 3.059082, 16.516277], [8.217759, 1.470206, 16.006927], [1.198206, 5.510648, 15.169864], [8.205543, 3.992086, 14.570142], [1.194474, 2.499029, 13.797512], [8.213507, 1.009768, 13.115146], [1.176955, 4.985201, 12.411144], [8.210338, 3.507421, 11.697518], [1.189738, 1.99905, 11.015022], [8.205531, 6.007629, 10.29357], [1.192615, 4.496786, 9.595092], [8.207013, 3.018044, 8.888674], [1.193379, 1.535258, 8.102019], [8.207132, 5.494259, 7.572986], [4.39913, 2.384763, 17.818569]]}, "relaxed_by_dft_angstrom": {"symbols": ["Ta", "Ta", "Ta", "Ta", "Ta", "Ta", "Ta", "Ta", "Ta", "Ta", "Ta", "Ta", "Ta", "Ta", "Ta", "Ta", "Ta", "Ta", "Ta", "Ta", "Ta", "Ta", "Ta", "Ta", "Ta", "Ta", "Ta", "Ta", "Ta", "Ta", "Ta", "Ta", "Ta", "Ta", "Ta", "Ta", "Ta", "Ta", "Ta", "Ta", "Ta", "Ta", "Ta", "Ta", "Ta", "Ta", "Ta", "Ta", "Ta", "Ta", "Ta", "Ta", "Ta", "Ta", "Ta", "Ta", "Ta", "Ta", "Ta", "Ta", "Ta", "Ta", "Ta", "Ta", "Ta", "Ta", "Ta", "Ta", "Ta", "Ta", "Ta", "Ta", "Ta", "Ta", "Ta", "Ta", "Ta", "Ta", "Ta", "Ta", "F"], "cell": [[9.348517, 0.0, 0.0], [0.0, 5.481054, 0.0], [0.0, 0.0, 28.438871]], "positions": [[5.816444, 2.758855, 21.84896], [8.165235, 1.245048, 22.44249], [5.836532, -0.244116, 23.209807], [8.167438, 3.751907, 23.871034], [5.845746, 2.247538, 24.58892], [8.169422, 0.758279, 25.294045], [5.833961, 4.740885, 25.990985], [8.173087, 3.255012, 26.688361], [5.837132, 1.753965, 27.392786], [8.174293, 0.26157, 28.084073], [1.164657, 4.263703, 0.392042], [3.502472, 2.756882, 0.99541], [1.169711, 1.303254, 1.853747], [3.505373, -0.252028, 2.343128], [1.178055, 3.824134, 3.496041], [3.515573, 2.241542, 3.609334], [1.188265, 1.085801, 5.062185], [3.526027, 4.986514, 4.938545], [1.196814, 4.046365, 6.701192], [3.534015, 2.493723, 6.206141], [5.867932, 0.308253, 20.501328], [3.489719, 4.195784, 21.000369], [5.877446, 3.338484, 19.238576], [3.436076, 1.548739, 19.655373], [5.835904, 0.446121, 17.849894], [3.486808, 4.422654, 17.402438], [6.073752, 3.094177, 16.44624], [3.51094, 1.424144, 15.887811], [5.907732, 5.516819, 15.166489], [3.560632, 3.983329, 14.515336], [5.906821, 2.494959, 13.770787], [3.542772, 0.990301, 13.086867], [5.897699, 4.984937, 12.392926], [3.544261, 3.497285, 11.697386], [5.885354, 1.995013, 10.99486], [3.540462, 5.991671, 10.293693], [5.878047, 4.493468, 9.592277], [3.537801, 3.004366, 8.905914], [5.876291, 1.524361, 8.161612], [3.538885, 5.497958, 7.555096], [1.161013, 2.753695, 21.823969], [3.481977, 1.227633, 22.500074], [1.137176, -0.248613, 23.206266], [3.490299, 3.75517, 23.890297], [1.142824, 2.249314, 24.586868], [3.493267, 0.765733, 25.306756], [1.156318, 4.738272, 25.987745], [3.497431, 3.255863, 26.696511], [1.160981, 1.751766, 27.391845], [3.499974, 0.264478, 28.085396], [5.839854, 4.264514, 0.389632], [8.176711, 2.752597, 0.994701], [5.844018, 1.30485, 1.852963], [8.181665, -0.251987, 2.340579], [5.850526, 3.825102, 3.494865], [8.186603, 2.240963, 3.606996], [5.862044, 1.088223, 5.06721], [8.199299, 4.986202, 4.93358], [5.871532, 4.045124, 6.701786], [8.210462, 2.493649, 6.202114], [1.072768, 0.282376, 20.511912], [8.15216, 4.175623, 20.935397], [1.220528, 3.289966, 19.176582], [8.179672, 1.754742, 19.19834], [1.246573, 0.548282, 17.892576], [8.231706, 4.479299, 17.65375], [1.173149, 3.01906, 16.533108], [8.243724, 1.461826, 16.003372], [1.212836, 5.487242, 15.199928], [8.224908, 3.988098, 14.553686], [1.213727, 2.48136, 13.807064], [8.230307, 1.008019, 13.102369], [1.194, 4.979008, 12.404902], [8.225178, 3.494329, 11.693791], [1.203552, 1.992047, 11.00268], [8.219755, 5.990333, 10.297562], [1.202102, 4.491306, 9.59807], [8.215983, 3.002951, 8.899948], [1.20236, 1.522364, 8.160279], [8.213047, 5.495863, 7.54846], [4.477142, 2.314912, 17.797628]]}}, {"cell": "clean Σ5(310) tilt boundary", "k_mesh": [3, 3, 2], "energy_eV": -1073966.1591123475, "stress_GPa": [[4.445, -0.6152, -0.0], [-0.6152, 2.4712, -0.0], [-0.0, -0.0, -0.3537]], "total_site_moment_bohr_magnetons": 0.0, "start_made_by": "relaxation in the learned potential PET-OMat", "start_angstrom": {"symbols": ["Ta", "Ta", "Ta", "Ta", "Ta", "Ta", "Ta", "Ta", "Ta", "Ta", "Ta", "Ta", "Ta", "Ta", "Ta", "Ta", "Ta", "Ta", "Ta", "Ta", "Ta", "Ta", "Ta", "Ta", "Ta", "Ta", "Ta", "Ta", "Ta", "Ta", "Ta", "Ta", "Ta", "Ta", "Ta", "Ta", "Ta", "Ta", "Ta", "Ta", "Ta", "Ta", "Ta", "Ta", "Ta", "Ta", "Ta", "Ta", "Ta", "Ta", "Ta", "Ta", "Ta", "Ta", "Ta", "Ta", "Ta", "Ta", "Ta", "Ta", "Ta", "Ta", "Ta", "Ta", "Ta", "Ta", "Ta", "Ta", "Ta", "Ta", "Ta", "Ta", "Ta", "Ta", "Ta", "Ta", "Ta", "Ta", "Ta", "Ta", "Ta", "Ta", "Ta", "Ta", "Ta", "Ta", "Ta", "Ta", "Ta", "Ta", "Ta", "Ta", "Ta", "Ta", "Ta", "Ta", "Ta", "Ta", "Ta", "Ta", "Ta", "Ta", "Ta", "Ta", "Ta", "Ta", "Ta", "Ta"], "cell": [[9.9156, 0.0, 0.0], [0.0, 10.45196, 0.0], [0.0, 0.0, 19.384134]], "positions": [[1.905677, 3.169323, 15.113275], [3.270764, 1.072866, 16.340495], [3.306898, 4.195458, 17.277204], [1.675744, 2.128927, 18.342843], [9.922451, 0.007897, 19.390489], [3.295758, 3.112848, 1.054], [1.664604, 1.046316, 2.11964], [1.700738, 4.168909, 3.056348], [3.065825, 2.072451, 4.283569], [1.079377, 0.556333, 13.975636], [4.097064, 3.685856, 12.748415], [2.480598, 1.582468, 11.811707], [2.502044, 4.741917, 10.746067], [0.833151, 2.620887, 9.698422], [2.469458, 0.499858, 8.650776], [2.490904, 3.659306, 7.585136], [0.874438, 1.555919, 6.648428], [3.892125, 4.685441, 5.421208], [3.558277, 8.395303, 15.113275], [4.923364, 6.298846, 16.340495], [4.959498, 9.421438, 17.277204], [3.328344, 7.354907, 18.342843], [1.659451, 5.233877, 19.390489], [4.948358, 8.338828, 1.054], [3.317204, 6.272296, 2.11964], [3.353338, 9.394889, 3.056348], [4.718425, 7.298431, 4.283569], [2.731977, 5.782313, 13.975636], [5.749664, 8.911836, 12.748415], [4.133198, 6.808448, 11.811707], [4.154644, 9.967897, 10.746067], [2.485751, 7.846867, 9.698422], [4.122058, 5.725838, 8.650776], [4.143504, 8.885286, 7.585136], [2.527038, 6.781899, 6.648428], [5.544725, 9.911421, 5.421208], [5.210877, 3.169323, 15.113275], [6.575964, 1.072866, 16.340495], [6.612098, 4.195458, 17.277204], [4.980944, 2.128927, 18.342843], [3.312051, 0.007897, 19.390489], [6.600958, 3.112848, 1.054], [4.969804, 1.046316, 2.11964], [5.005938, 4.168909, 3.056348], [6.371025, 2.072451, 4.283569], [4.384577, 0.556333, 13.975636], [7.402264, 3.685856, 12.748415], [5.785798, 1.582468, 11.811707], [5.807244, 4.741917, 10.746067], [4.138351, 2.620887, 9.698422], [5.774658, 0.499858, 8.650776], [5.796104, 3.659306, 7.585136], [4.179638, 1.555919, 6.648428], [7.197325, 4.685441, 5.421208], [6.863477, 8.395303, 15.113275], [8.228564, 6.298846, 16.340495], [8.264698, 9.421438, 17.277204], [6.633544, 7.354907, 18.342843], [4.964651, 5.233877, 19.390489], [8.253558, 8.338828, 1.054], [6.622404, 6.272296, 2.11964], [6.658538, 9.394889, 3.056348], [8.023625, 7.298431, 4.283569], [6.037177, 5.782313, 13.975636], [9.054864, 8.911836, 12.748415], [7.438398, 6.808448, 11.811707], [7.459844, 9.967897, 10.746067], [5.790951, 7.846867, 9.698422], [7.427258, 5.725838, 8.650776], [7.448704, 8.885286, 7.585136], [5.832238, 6.781899, 6.648428], [8.849925, 9.911421, 5.421208], [8.516077, 3.169323, 15.113275], [9.881164, 1.072866, 16.340495], [9.917298, 4.195458, 17.277204], [8.286144, 2.128927, 18.342843], [6.617251, 0.007897, 19.390489], [9.906158, 3.112848, 1.054], [8.275004, 1.046316, 2.11964], [8.311138, 4.168909, 3.056348], [9.676225, 2.072451, 4.283569], [7.689777, 0.556333, 13.975636], [0.791864, 3.685856, 12.748415], [9.090998, 1.582468, 11.811707], [9.112444, 4.741917, 10.746067], [7.443551, 2.620887, 9.698422], [9.079858, 0.499858, 8.650776], [9.101304, 3.659306, 7.585136], [7.484838, 1.555919, 6.648428], [0.586925, 4.685441, 5.421208], [0.253077, 8.395303, 15.113275], [1.618164, 6.298846, 16.340495], [1.654298, 9.421438, 17.277204], [0.023144, 7.354907, 18.342843], [8.269851, 5.233877, 19.390489], [1.643158, 8.338828, 1.054], [9.927604, 6.272296, 2.11964], [0.048138, 9.394889, 3.056348], [1.413225, 7.298431, 4.283569], [9.342377, 5.782313, 13.975636], [2.444464, 8.911836, 12.748415], [0.827998, 6.808448, 11.811707], [0.849444, 9.967897, 10.746067], [9.096151, 7.846867, 9.698422], [0.816858, 5.725838, 8.650776], [0.838304, 8.885286, 7.585136], [9.137438, 6.781899, 6.648428], [2.239525, 9.911421, 5.421208]]}, "relaxed_by_dft_angstrom": {"symbols": ["Ta", "Ta", "Ta", "Ta", "Ta", "Ta", "Ta", "Ta", "Ta", "Ta", "Ta", "Ta", "Ta", "Ta", "Ta", "Ta", "Ta", "Ta", "Ta", "Ta", "Ta", "Ta", "Ta", "Ta", "Ta", "Ta", "Ta", "Ta", "Ta", "Ta", "Ta", "Ta", "Ta", "Ta", "Ta", "Ta", "Ta", "Ta", "Ta", "Ta", "Ta", "Ta", "Ta", "Ta", "Ta", "Ta", "Ta", "Ta", "Ta", "Ta", "Ta", "Ta", "Ta", "Ta", "Ta", "Ta", "Ta", "Ta", "Ta", "Ta", "Ta", "Ta", "Ta", "Ta", "Ta", "Ta", "Ta", "Ta", "Ta", "Ta", "Ta", "Ta", "Ta", "Ta", "Ta", "Ta", "Ta", "Ta", "Ta", "Ta", "Ta", "Ta", "Ta", "Ta", "Ta", "Ta", "Ta", "Ta", "Ta", "Ta", "Ta", "Ta", "Ta", "Ta", "Ta", "Ta", "Ta", "Ta", "Ta", "Ta", "Ta", "Ta", "Ta", "Ta", "Ta", "Ta", "Ta", "Ta"], "cell": [[9.9156, 0.0, 0.0], [0.0, 10.45196, 0.0], [0.0, 0.0, 19.384134]], "positions": [[1.894236, 3.07881, 15.076923], [3.283706, 1.064273, 16.367725], [3.313852, 4.16955, 17.258926], [1.668382, 2.124021, 18.364263], [9.922451, 0.007897, 19.390489], [3.30312, 3.117753, 1.03258], [1.65765, 1.072225, 2.137918], [1.687796, 4.177501, 3.029118], [3.077266, 2.162964, 4.31992], [1.067936, 0.46582, 14.011987], [4.110006, 3.677263, 12.721185], [2.487552, 1.55656, 11.829985], [2.494682, 4.737011, 10.724647], [0.833151, 2.620887, 9.698422], [2.47682, 0.504763, 8.672196], [2.48395, 3.685215, 7.566859], [0.861496, 1.564511, 6.675658], [3.903566, 4.775954, 5.384856], [3.546836, 8.30479, 15.076923], [4.936306, 6.290253, 16.367725], [4.966452, 9.39553, 17.258926], [3.320982, 7.350001, 18.364263], [1.659451, 5.233877, 19.390489], [4.95572, 8.343733, 1.03258], [3.31025, 6.298205, 2.137918], [3.340396, 9.403481, 3.029118], [4.729866, 7.388944, 4.31992], [2.720536, 5.6918, 14.011987], [5.762606, 8.903243, 12.721185], [4.140152, 6.78254, 11.829985], [4.147282, 9.962991, 10.724647], [2.485751, 7.846867, 9.698422], [4.12942, 5.730743, 8.672196], [4.13655, 8.911195, 7.566859], [2.514096, 6.790491, 6.675658], [5.556166, 10.001934, 5.384856], [5.199436, 3.07881, 15.076923], [6.588906, 1.064273, 16.367725], [6.619052, 4.16955, 17.258926], [4.973582, 2.124021, 18.364263], [3.312051, 0.007897, 19.390489], [6.60832, 3.117753, 1.03258], [4.96285, 1.072225, 2.137918], [4.992996, 4.177501, 3.029118], [6.382466, 2.162964, 4.31992], [4.373136, 0.46582, 14.011987], [7.415206, 3.677263, 12.721185], [5.792752, 1.55656, 11.829985], [5.799882, 4.737011, 10.724647], [4.138351, 2.620887, 9.698422], [5.78202, 0.504763, 8.672196], [5.78915, 3.685215, 7.566859], [4.166696, 1.564511, 6.675658], [7.208766, 4.775954, 5.384856], [6.852036, 8.30479, 15.076923], [8.241506, 6.290253, 16.367725], [8.271652, 9.39553, 17.258926], [6.626182, 7.350001, 18.364263], [4.964651, 5.233877, 19.390489], [8.26092, 8.343733, 1.03258], [6.61545, 6.298205, 2.137918], [6.645596, 9.403481, 3.029118], [8.035066, 7.388944, 4.31992], [6.025736, 5.6918, 14.011987], [9.067806, 8.903243, 12.721185], [7.445352, 6.78254, 11.829985], [7.452482, 9.962991, 10.724647], [5.790951, 7.846867, 9.698422], [7.43462, 5.730743, 8.672196], [7.44175, 8.911195, 7.566859], [5.819296, 6.790491, 6.675658], [8.861366, 10.001934, 5.384856], [8.504636, 3.07881, 15.076923], [9.894106, 1.064273, 16.367725], [9.924252, 4.16955, 17.258926], [8.278782, 2.124021, 18.364263], [6.617251, 0.007897, 19.390489], [9.91352, 3.117753, 1.03258], [8.26805, 1.072225, 2.137918], [8.298196, 4.177501, 3.029118], [9.687666, 2.162964, 4.31992], [7.678336, 0.46582, 14.011987], [0.804806, 3.677263, 12.721185], [9.097952, 1.55656, 11.829985], [9.105082, 4.737011, 10.724647], [7.443551, 2.620887, 9.698422], [9.08722, 0.504763, 8.672196], [9.09435, 3.685215, 7.566859], [7.471896, 1.564511, 6.675658], [0.598366, 4.775954, 5.384856], [0.241636, 8.30479, 15.076923], [1.631106, 6.290253, 16.367725], [1.661252, 9.39553, 17.258926], [0.015782, 7.350001, 18.364263], [8.269851, 5.233877, 19.390489], [1.65052, 8.343733, 1.03258], [9.92065, 6.298205, 2.137918], [0.035196, 9.403481, 3.029118], [1.424666, 7.388944, 4.31992], [9.330936, 5.6918, 14.011987], [2.457406, 8.903243, 12.721185], [0.834952, 6.78254, 11.829985], [0.842082, 9.962991, 10.724647], [9.096151, 7.846867, 9.698422], [0.82422, 5.730743, 8.672196], [0.83135, 8.911195, 7.566859], [9.124496, 6.790491, 6.675658], [2.250966, 10.001934, 5.384856]]}}, {"cell": "Σ5(310) tilt boundary with one F", "site": "interstitial, 5 neighbours at 2.12–2.74 Å and the next at 3.31", "energy_from_the_grain_eV": -1.185, "k_mesh": [3, 3, 2], "energy_eV": -1074776.0412458829, "stress_GPa": [[2.8414, -0.3725, 0.0941], [-0.3725, 1.4957, 0.0799], [0.0941, 0.0799, -0.8902]], "total_site_moment_bohr_magnetons": 0.0, "start_made_by": "relaxation in the learned potential PET-OMat", "start_angstrom": {"symbols": ["Ta", "Ta", "Ta", "Ta", "Ta", "Ta", "Ta", "Ta", "Ta", "Ta", "Ta", "Ta", "Ta", "Ta", "Ta", "Ta", "Ta", "Ta", "Ta", "Ta", "Ta", "Ta", "Ta", "Ta", "Ta", "Ta", "Ta", "Ta", "Ta", "Ta", "Ta", "Ta", "Ta", "Ta", "Ta", "Ta", "Ta", "Ta", "Ta", "Ta", "Ta", "Ta", "Ta", "Ta", "Ta", "Ta", "Ta", "Ta", "Ta", "Ta", "Ta", "Ta", "Ta", "Ta", "Ta", "Ta", "Ta", "Ta", "Ta", "Ta", "Ta", "Ta", "Ta", "Ta", "Ta", "Ta", "Ta", "Ta", "Ta", "Ta", "Ta", "Ta", "Ta", "Ta", "Ta", "Ta", "Ta", "Ta", "Ta", "Ta", "Ta", "Ta", "Ta", "Ta", "Ta", "Ta", "Ta", "Ta", "Ta", "Ta", "Ta", "Ta", "Ta", "Ta", "Ta", "Ta", "Ta", "Ta", "Ta", "Ta", "Ta", "Ta", "Ta", "Ta", "Ta", "Ta", "Ta", "Ta", "F"], "cell": [[9.9156, 0.0, 0.0], [0.0, 10.45196, 0.0], [0.0, 0.0, 19.384134]], "positions": [[1.896093, 3.083314, 15.069199], [3.287616, 1.080114, 16.356885], [3.318393, 4.18732, 17.247418], [1.672963, 2.149553, 18.344425], [9.93455, 0.017292, 19.354849], [3.314541, 3.162474, 1.014274], [1.669163, 1.10965, 2.102207], [1.666936, 4.281577, 2.960122], [2.644123, 2.39368, 4.54937], [1.076445, 0.457328, 14.01419], [4.102163, 3.666599, 12.718692], [2.485315, 1.546976, 11.834744], [2.487197, 4.718205, 10.724028], [0.825243, 2.608757, 9.721204], [2.495007, 0.494013, 8.687757], [2.497075, 3.651628, 7.546625], [0.809782, 1.547363, 6.74798], [3.731826, 5.017321, 5.328461], [3.536719, 8.312417, 15.075268], [4.938533, 6.301155, 16.357172], [4.967222, 9.403809, 17.236523], [3.326412, 7.363249, 18.356381], [1.666155, 5.25671, 19.374933], [4.953434, 8.381696, 1.013127], [3.346579, 6.33336, 2.130446], [3.32738, 9.463229, 3.00856], [4.702803, 7.498338, 4.32047], [2.722486, 5.686691, 14.016528], [5.754305, 8.890144, 12.731091], [4.137988, 6.762613, 11.8336], [4.142564, 9.945, 10.740998], [2.481811, 7.830314, 9.71272], [4.130711, 5.718779, 8.678778], [4.142046, 8.903907, 7.588896], [2.467959, 6.829051, 6.733036], [5.800666, 9.854865, 5.539031], [5.188097, 3.091851, 15.077216], [6.585502, 1.078637, 16.351961], [6.614283, 4.186411, 17.253598], [4.97649, 2.137657, 18.359491], [3.304394, 0.02842, 19.363377], [6.613496, 3.134705, 1.036642], [4.960908, 1.089544, 2.051813], [5.031553, 4.199822, 3.086338], [6.879131, 2.029796, 4.192496], [4.364553, 0.471136, 14.006181], [7.403386, 3.662587, 12.719988], [5.786319, 1.544495, 11.828086], [5.789698, 4.716809, 10.722069], [4.126955, 2.611147, 9.695065], [5.762996, 0.47897, 8.692068], [5.734514, 3.687293, 7.524102], [4.166934, 1.488925, 6.681374], [7.267101, 4.726508, 5.384388], [6.85605, 8.301247, 15.072184], [8.24177, 6.296429, 16.362226], [8.270164, 9.40669, 17.238767], [6.623504, 7.357356, 18.354055], [4.970042, 5.254399, 19.398318], [8.262773, 8.354746, 1.017821], [6.60337, 6.324142, 2.145623], [6.633263, 9.461465, 3.004656], [7.987246, 7.462599, 4.342863], [6.030037, 5.683052, 14.014161], [9.061814, 8.887713, 12.730599], [7.438161, 6.765801, 11.836341], [7.446669, 9.941549, 10.747799], [5.782094, 7.815821, 9.722154], [7.423413, 5.700774, 8.670868], [7.476017, 8.855919, 7.606924], [5.829399, 6.76058, 6.6555], [8.867144, 10.020998, 5.402156], [8.491515, 3.085957, 15.074588], [9.896005, 1.078892, 16.349326], [9.925703, 4.185587, 17.238923], [8.278649, 2.145214, 18.335849], [6.614378, 0.008785, 19.341373], [9.921012, 3.148773, 0.983285], [8.33499, 1.052252, 2.035801], [8.327646, 4.22133, 2.999429], [9.734181, 2.161951, 4.309647], [7.679447, 0.460434, 14.011688], [0.797804, 3.665327, 12.721554], [9.09352, 1.542234, 11.841328], [9.093142, 4.720602, 10.733406], [7.425536, 2.608535, 9.706376], [9.086629, 0.483628, 8.719661], [9.072925, 3.674184, 7.590967], [7.433237, 1.541521, 6.741797], [0.66208, 4.746241, 5.417565], [0.239014, 8.303662, 15.076442], [1.634842, 6.301212, 16.364001], [1.662431, 9.410631, 17.240377], [0.016261, 7.366979, 18.354751], [8.265715, 5.254243, 19.380906], [1.658015, 8.371305, 1.025723], [9.90216, 6.358094, 2.126401], [0.06488, 9.414582, 3.024203], [1.494419, 7.417728, 4.311828], [9.329378, 5.684847, 14.013538], [2.449769, 8.887994, 12.722403], [0.831402, 6.765289, 11.835545], [0.839337, 9.94844, 10.739969], [9.090394, 7.82045, 9.717111], [0.802909, 5.70295, 8.687744], [0.817408, 8.90757, 7.585525], [9.129008, 6.754412, 6.667114], [2.25591, 10.047766, 5.410878], [4.751155, 2.070192, 4.061987]]}, "relaxed_by_dft_angstrom": {"symbols": ["Ta", "Ta", "Ta", "Ta", "Ta", "Ta", "Ta", "Ta", "Ta", "Ta", "Ta", "Ta", "Ta", "Ta", "Ta", "Ta", "Ta", "Ta", "Ta", "Ta", "Ta", "Ta", "Ta", "Ta", "Ta", "Ta", "Ta", "Ta", "Ta", "Ta", "Ta", "Ta", "Ta", "Ta", "Ta", "Ta", "Ta", "Ta", "Ta", "Ta", "Ta", "Ta", "Ta", "Ta", "Ta", "Ta", "Ta", "Ta", "Ta", "Ta", "Ta", "Ta", "Ta", "Ta", "Ta", "Ta", "Ta", "Ta", "Ta", "Ta", "Ta", "Ta", "Ta", "Ta", "Ta", "Ta", "Ta", "Ta", "Ta", "Ta", "Ta", "Ta", "Ta", "Ta", "Ta", "Ta", "Ta", "Ta", "Ta", "Ta", "Ta", "Ta", "Ta", "Ta", "Ta", "Ta", "Ta", "Ta", "Ta", "Ta", "Ta", "Ta", "Ta", "Ta", "Ta", "Ta", "Ta", "Ta", "Ta", "Ta", "Ta", "Ta", "Ta", "Ta", "Ta", "Ta", "Ta", "Ta", "F"], "cell": [[9.9156, 0.0, 0.0], [0.0, 10.45196, 0.0], [0.0, 0.0, 19.384134]], "positions": [[1.937858, 3.059274, 15.05261], [3.30878, 1.071534, 16.368529], [3.363754, 4.174425, 17.240232], [1.681517, 2.149548, 18.336334], [9.956076, 0.014357, 19.363015], [3.339227, 3.161128, 1.030881], [1.695834, 1.069594, 2.114762], [1.681032, 4.285581, 2.973975], [2.665417, 2.338277, 4.473709], [1.182195, 0.406945, 14.022887], [4.065984, 3.696461, 12.771369], [2.46378, 1.58068, 11.823267], [2.474777, 4.72995, 10.741906], [0.805905, 2.61041, 9.717002], [2.47535, 0.502559, 8.665039], [2.477945, 3.643434, 7.574776], [0.77758, 1.591539, 6.728333], [3.69934, 4.966225, 5.372765], [3.429982, 8.387087, 15.111293], [4.921266, 6.324394, 16.303794], [4.984538, 9.405628, 17.235246], [3.366914, 7.373921, 18.352614], [1.690746, 5.250459, 19.372682], [4.969851, 8.38653, 1.016849], [3.382517, 6.314945, 2.09408], [3.388058, 9.426219, 3.05947], [4.843078, 7.323774, 4.235804], [2.56167, 5.755694, 13.979384], [5.720699, 8.899691, 12.748366], [4.139765, 6.753186, 11.856804], [4.133198, 9.956345, 10.727257], [2.463451, 7.841567, 9.704538], [4.101575, 5.723093, 8.687452], [4.108051, 8.916214, 7.578563], [2.429415, 6.826157, 6.74017], [5.820505, 9.759784, 5.554867], [5.282811, 3.050437, 15.075265], [6.622187, 1.069721, 16.404218], [6.601502, 4.217855, 17.277411], [4.992459, 2.14187, 18.37739], [3.326946, 0.034009, 19.375882], [6.629051, 3.13052, 1.056652], [4.971271, 1.075529, 2.08502], [5.074209, 4.220782, 3.131471], [6.895501, 1.970306, 4.196739], [4.307161, 0.517372, 13.970764], [7.412826, 3.635226, 12.69289], [5.726155, 1.580816, 11.802196], [5.757864, 4.728432, 10.730957], [4.107895, 2.620028, 9.68742], [5.733993, 0.485205, 8.674339], [5.716863, 3.703469, 7.541624], [4.159607, 1.506376, 6.655866], [7.177695, 4.753887, 5.368969], [6.903202, 8.277037, 15.059122], [8.271322, 6.281384, 16.371259], [8.313805, 9.399284, 17.229771], [6.63565, 7.36914, 18.33445], [4.995395, 5.2528, 19.391599], [8.295562, 8.351902, 1.021538], [6.655458, 6.298533, 2.10322], [6.644648, 9.474362, 3.003639], [7.966216, 7.435732, 4.299256], [6.140551, 5.631925, 14.020417], [9.026889, 8.919373, 12.785192], [7.41349, 6.803372, 11.825243], [7.429977, 9.964148, 10.76885], [5.762343, 7.823091, 9.719729], [7.410864, 5.714942, 8.666981], [7.479058, 8.853277, 7.64468], [5.808083, 6.805669, 6.681233], [8.842716, 10.000676, 5.423892], [8.383156, 3.159286, 15.116922], [9.875106, 1.09458, 16.302632], [9.948004, 4.17657, 17.236437], [8.316727, 2.155654, 18.334621], [6.645484, 0.012918, 19.351671], [9.946132, 3.138736, 1.004781], [8.376104, 1.030917, 2.039309], [8.366055, 4.211237, 3.029406], [9.773397, 2.097055, 4.26153], [7.521602, 0.526119, 13.97453], [0.764398, 3.676431, 12.734539], [9.09853, 1.537552, 11.863374], [9.079056, 4.733738, 10.728395], [7.40698, 2.614764, 9.702615], [9.068744, 0.494266, 8.718393], [9.032937, 3.68727, 7.581789], [7.409, 1.555857, 6.748256], [0.658009, 4.700591, 5.429319], [0.329521, 8.264493, 15.076774], [1.669971, 6.291873, 16.414333], [1.651678, 9.442582, 17.268699], [0.037615, 7.370409, 18.366065], [8.295863, 5.25605, 19.381637], [1.682724, 8.368357, 1.049552], [9.921105, 6.348822, 2.129019], [0.080135, 9.389804, 3.056665], [1.586786, 7.360838, 4.259756], [9.259778, 5.738071, 13.9665], [2.456757, 8.864962, 12.69306], [0.776002, 6.801005, 11.812093], [0.81175, 9.964359, 10.742847], [9.074003, 7.839152, 9.718435], [0.775791, 5.709371, 8.671958], [0.790125, 8.918025, 7.587801], [9.127918, 6.758146, 6.633919], [2.136279, 10.053919, 5.379324], [4.790168, 2.125398, 4.065542]]}}, {"cell": "Σ5(310) tilt boundary with one F", "site": "interstitial, with like sites only 2.79 Å apart, 5 neighbours at 2.21–2.52 Å and the next at 3.26", "energy_from_the_grain_eV": -1.049, "k_mesh": [3, 3, 2], "energy_eV": -1074775.905972722, "stress_GPa": [[3.0223, -0.5408, -0.062], [-0.5408, 1.6396, -0.0551], [-0.062, -0.0551, -0.8623]], "total_site_moment_bohr_magnetons": 0.0, "start_made_by": "relaxation in the learned potential PET-OMat", "start_angstrom": {"symbols": ["Ta", "Ta", "Ta", "Ta", "Ta", "Ta", "Ta", "Ta", "Ta", "Ta", "Ta", "Ta", "Ta", "Ta", "Ta", "Ta", "Ta", "Ta", "Ta", "Ta", "Ta", "Ta", "Ta", "Ta", "Ta", "Ta", "Ta", "Ta", "Ta", "Ta", "Ta", "Ta", "Ta", "Ta", "Ta", "Ta", "Ta", "Ta", "Ta", "Ta", "Ta", "Ta", "Ta", "Ta", "Ta", "Ta", "Ta", "Ta", "Ta", "Ta", "Ta", "Ta", "Ta", "Ta", "Ta", "Ta", "Ta", "Ta", "Ta", "Ta", "Ta", "Ta", "Ta", "Ta", "Ta", "Ta", "Ta", "Ta", "Ta", "Ta", "Ta", "Ta", "Ta", "Ta", "Ta", "Ta", "Ta", "Ta", "Ta", "Ta", "Ta", "Ta", "Ta", "Ta", "Ta", "Ta", "Ta", "Ta", "Ta", "Ta", "Ta", "Ta", "Ta", "Ta", "Ta", "Ta", "Ta", "Ta", "Ta", "Ta", "Ta", "Ta", "Ta", "Ta", "Ta", "Ta", "Ta", "Ta", "F"], "cell": [[9.9156, 0.0, 0.0], [0.0, 10.45196, 0.0], [0.0, 0.0, 19.384134]], "positions": [[1.907863, 3.063178, 15.071065], [3.282774, 1.053575, 16.370643], [3.315594, 4.165492, 17.24482], [1.666982, 2.114283, 18.35172], [9.915195, -0.009732, 19.382281], [3.307642, 3.112561, 0.997068], [1.641458, 1.066384, 2.119607], [1.663937, 4.183629, 2.962079], [2.925044, 2.170467, 4.349983], [1.068534, 0.460784, 14.015491], [4.111853, 3.679964, 12.724138], [2.486063, 1.562526, 11.843427], [2.501281, 4.743969, 10.734953], [0.838937, 2.626227, 9.725909], [2.483398, 0.513834, 8.687295], [2.500281, 3.68654, 7.575485], [0.863569, 1.547883, 6.689236], [3.56766, 4.99283, 5.228093], [3.546797, 8.299651, 15.08083], [4.938513, 6.286634, 16.367755], [4.966655, 9.385458, 17.261241], [3.318428, 7.343388, 18.359347], [1.653483, 5.228547, 19.358172], [4.959411, 8.337834, 1.024242], [3.32605, 6.278839, 2.121998], [3.311028, 9.432755, 2.995683], [4.597484, 7.52657, 4.367348], [2.732185, 5.684926, 14.021085], [5.762133, 8.901738, 12.735445], [4.145069, 6.783677, 11.840408], [4.149426, 9.962234, 10.74129], [2.497894, 7.84738, 9.721262], [4.158665, 5.745364, 8.654738], [4.170511, 8.91852, 7.57948], [2.468929, 6.875986, 6.74435], [5.576465, 10.068202, 5.396536], [5.198296, 3.078265, 15.075834], [6.584091, 1.056458, 16.367592], [6.615668, 4.16168, 17.256148], [4.974356, 2.113543, 18.358338], [3.313701, -0.00155, 19.390227], [6.607749, 3.104361, 1.029121], [4.956449, 1.096388, 2.167293], [4.947451, 4.136531, 2.96422], [6.627734, 2.030683, 4.228257], [4.359878, 0.470312, 14.013786], [7.411461, 3.680848, 12.728294], [5.792266, 1.556215, 11.847545], [5.798458, 4.74125, 10.720526], [4.140803, 2.634251, 9.707102], [5.771661, 0.515321, 8.697601], [5.767816, 3.695587, 7.61852], [4.114, 1.543731, 6.698287], [7.620272, 4.794009, 5.521314], [6.856912, 8.298485, 15.081526], [8.236752, 6.28198, 16.369841], [8.266635, 9.386152, 17.260613], [6.621383, 7.341199, 18.367942], [4.962551, 5.226199, 19.389922], [8.256364, 8.326579, 1.039407], [6.583331, 6.286761, 2.174924], [6.630732, 9.391163, 3.03274], [8.05175, 7.398951, 4.337776], [6.021295, 5.695105, 14.012244], [9.066136, 8.900782, 12.733379], [7.443987, 6.785428, 11.836746], [7.447764, 9.959443, 10.747198], [5.794089, 7.847777, 9.708929], [7.433114, 5.737943, 8.65008], [7.43616, 8.918031, 7.584675], [5.87268, 6.83245, 6.627407], [8.760466, 10.078472, 5.353456], [8.501946, 3.07528, 15.076081], [9.888643, 1.053932, 16.360963], [9.92315, 4.160999, 17.243708], [8.27381, 2.11144, 18.351215], [6.608873, -0.008367, 19.384917], [9.908907, 3.109282, 0.990626], [8.295077, 1.022899, 2.119566], [8.320773, 4.169842, 2.967589], [9.67734, 2.186622, 4.325684], [7.676203, 0.464466, 14.018701], [0.805568, 3.681117, 12.736095], [9.09663, 1.559695, 11.849447], [9.104258, 4.744864, 10.746677], [7.428193, 2.624472, 9.728312], [9.085306, 0.508822, 8.708136], [9.139165, 3.677297, 7.634716], [7.488711, 1.57963, 6.748741], [0.662562, 4.76083, 5.402352], [0.236201, 8.301801, 15.083681], [1.628184, 6.285788, 16.362402], [1.659197, 9.388109, 17.257933], [0.010322, 7.343795, 18.357615], [8.257342, 5.229856, 19.385157], [1.635133, 8.328866, 1.026598], [9.902676, 6.30117, 2.116525], [0.045227, 9.365687, 3.05812], [1.532372, 7.325967, 4.274962], [9.319727, 5.69545, 14.013698], [2.459672, 8.901598, 12.729811], [0.840659, 6.783314, 11.848024], [0.843742, 9.966171, 10.742745], [9.092065, 7.849568, 9.722205], [0.827235, 5.738986, 8.719202], [0.808565, 8.957476, 7.601583], [9.181807, 6.837547, 6.697148], [2.304282, 9.978656, 5.410773], [5.607588, 3.832432, 5.13535]]}, "relaxed_by_dft_angstrom": {"symbols": ["Ta", "Ta", "Ta", "Ta", "Ta", "Ta", "Ta", "Ta", "Ta", "Ta", "Ta", "Ta", "Ta", "Ta", "Ta", "Ta", "Ta", "Ta", "Ta", "Ta", "Ta", "Ta", "Ta", "Ta", "Ta", "Ta", "Ta", "Ta", "Ta", "Ta", "Ta", "Ta", "Ta", "Ta", "Ta", "Ta", "Ta", "Ta", "Ta", "Ta", "Ta", "Ta", "Ta", "Ta", "Ta", "Ta", "Ta", "Ta", "Ta", "Ta", "Ta", "Ta", "Ta", "Ta", "Ta", "Ta", "Ta", "Ta", "Ta", "Ta", "Ta", "Ta", "Ta", "Ta", "Ta", "Ta", "Ta", "Ta", "Ta", "Ta", "Ta", "Ta", "Ta", "Ta", "Ta", "Ta", "Ta", "Ta", "Ta", "Ta", "Ta", "Ta", "Ta", "Ta", "Ta", "Ta", "Ta", "Ta", "Ta", "Ta", "Ta", "Ta", "Ta", "Ta", "Ta", "Ta", "Ta", "Ta", "Ta", "Ta", "Ta", "Ta", "Ta", "Ta", "Ta", "Ta", "Ta", "Ta", "F"], "cell": [[9.9156, 0.0, 0.0], [0.0, 10.45196, 0.0], [0.0, 0.0, 19.384134]], "positions": [[1.994293, 3.022025, 15.065361], [3.288392, 1.024466, 16.394905], [3.302402, 4.185225, 17.254846], [1.646888, 2.117297, 18.347072], [9.901732, -3.4e-05, 19.386697], [3.286986, 3.108547, 1.013919], [1.626642, 1.058184, 2.113471], [1.633846, 4.197939, 2.970577], [2.89164, 2.165567, 4.346336], [1.143599, 0.431643, 14.014881], [4.132499, 3.683679, 12.713904], [2.48034, 1.592127, 11.823317], [2.513881, 4.758598, 10.737616], [0.85679, 2.627812, 9.726656], [2.492775, 0.513537, 8.683788], [2.512258, 3.665784, 7.577757], [0.870134, 1.534059, 6.672516], [3.541471, 4.916222, 5.275321], [3.409128, 8.353073, 15.112415], [4.904605, 6.304841, 16.321918], [4.973473, 9.368602, 17.240433], [3.311553, 7.34677, 18.342536], [1.639957, 5.225105, 19.355253], [4.949051, 8.335306, 1.027026], [3.311004, 6.267507, 2.104743], [3.302781, 9.428532, 2.993061], [4.56543, 7.485184, 4.336211], [2.751062, 5.667572, 14.031647], [5.745514, 8.921136, 12.779663], [4.180815, 6.778915, 11.846776], [4.181961, 9.972269, 10.748338], [2.521452, 7.849498, 9.719867], [4.186308, 5.756834, 8.634012], [4.19728, 8.919348, 7.597485], [2.493907, 6.8856, 6.728883], [5.588014, 10.009835, 5.411394], [5.153153, 3.111763, 15.103234], [6.556833, 1.059872, 16.358693], [6.565279, 4.183622, 17.279549], [4.964053, 2.112915, 18.367518], [3.30403, -0.002133, 19.394863], [6.580849, 3.105546, 1.039059], [4.962243, 1.084669, 2.170148], [4.919819, 4.148315, 2.983909], [6.597073, 2.039724, 4.23741], [4.26956, 0.529843, 13.984005], [7.445819, 3.679049, 12.688355], [5.805912, 1.561206, 11.854508], [5.814761, 4.751811, 10.702856], [4.163175, 2.641602, 9.700778], [5.789254, 0.528009, 8.704547], [5.786571, 3.682679, 7.605139], [4.14438, 1.532409, 6.689822], [7.674591, 4.700356, 5.534422], [6.956571, 8.250136, 15.072126], [8.241374, 6.252693, 16.394826], [8.247883, 9.410553, 17.272929], [6.594901, 7.34515, 18.362888], [4.946672, 5.22766, 19.394614], [8.242102, 8.329704, 1.047403], [6.566278, 6.294373, 2.174304], [6.638972, 9.381714, 3.050277], [8.082718, 7.340718, 4.324133], [6.103561, 5.661279, 14.012312], [9.093164, 8.894759, 12.726213], [7.429139, 6.818575, 11.814649], [7.453545, 9.972626, 10.761562], [5.80796, 7.856362, 9.700584], [7.435714, 5.738256, 8.629152], [7.453582, 8.92635, 7.601044], [5.922337, 6.877339, 6.587096], [8.780199, 10.022517, 5.389262], [8.374298, 3.126264, 15.106978], [9.858531, 1.074468, 16.320118], [9.92428, 4.147095, 17.226478], [8.258203, 2.118922, 18.335267], [6.598789, -0.009614, 19.393895], [9.894642, 3.100867, 0.991928], [8.278616, 1.01582, 2.109238], [8.315644, 4.183387, 2.957482], [9.670137, 2.139402, 4.296965], [7.710892, 0.441667, 14.034873], [0.793354, 3.70283, 12.773806], [9.133186, 1.558157, 11.866262], [9.133366, 4.764423, 10.748369], [7.455199, 2.627734, 9.734463], [9.102295, 0.510478, 8.704214], [9.177834, 3.653597, 7.655716], [7.496698, 1.58767, 6.730781], [0.683751, 4.715158, 5.436676], [0.182515, 8.341458, 15.12088], [1.598712, 6.288035, 16.356486], [1.613526, 9.409941, 17.280567], [-0.002063, 7.34867, 18.360355], [8.239014, 5.228582, 19.384701], [1.623839, 8.328867, 1.030864], [9.892949, 6.297756, 2.107198], [0.046173, 9.37424, 3.070086], [1.509169, 7.300526, 4.274244], [9.22808, 5.757549, 13.976742], [2.488114, 8.894858, 12.692068], [0.856597, 6.784214, 11.850734], [0.857022, 9.973965, 10.737518], [9.109429, 7.854977, 9.717535], [0.855213, 5.740844, 8.701743], [0.825614, 8.951875, 7.602877], [9.195818, 6.83995, 6.704178], [2.314529, 9.947885, 5.418905], [5.630664, 3.985094, 5.104389]]}}, {"cell": "clean Σ5(210) tilt boundary", "k_mesh": [3, 5, 2], "energy_eV": -835308.8032134116, "stress_GPa": [[0.7953, 0.0157, -0.1755], [0.0157, 1.0416, 0.3076], [-0.1755, 0.3076, 0.9779]], "total_site_moment_bohr_magnetons": 0.0, "start_made_by": "relaxation in the learned potential PET-OMat", "start_angstrom": {"symbols": ["Ta", "Ta", "Ta", "Ta", "Ta", "Ta", "Ta", "Ta", "Ta", "Ta", "Ta", "Ta", "Ta", "Ta", "Ta", "Ta", "Ta", "Ta", "Ta", "Ta", "Ta", "Ta", "Ta", "Ta", "Ta", "Ta", "Ta", "Ta", "Ta", "Ta", "Ta", "Ta", "Ta", "Ta", "Ta", "Ta", "Ta", "Ta", "Ta", "Ta", "Ta", "Ta", "Ta", "Ta", "Ta", "Ta", "Ta", "Ta", "Ta", "Ta", "Ta", "Ta", "Ta", "Ta", "Ta", "Ta", "Ta", "Ta", "Ta", "Ta", "Ta", "Ta", "Ta", "Ta", "Ta", "Ta", "Ta", "Ta", "Ta", "Ta", "Ta", "Ta", "Ta", "Ta", "Ta", "Ta", "Ta", "Ta", "Ta", "Ta", "Ta", "Ta", "Ta", "Ta"], "cell": [[9.9156, 0.0, 0.0], [0.0, 7.390652, -0.0], [-0.110173, -1.354953, 21.16825]], "positions": [[2.331821, 5.720113, 16.46456], [0.707757, 3.437848, 17.27122], [2.367544, 1.198331, 17.72173], [0.707716, -0.966713, 18.577754], [2.358245, 4.180233, 19.387665], [0.709623, 1.94522, 20.054784], [2.362654, -0.242961, 20.779695], [0.817582, 6.259807, 0.418793], [2.470614, 4.071626, 1.143704], [0.821991, 1.836613, 1.810823], [2.47252, 6.983559, 2.620734], [0.812692, 4.818515, 3.476759], [2.47248, 2.578999, 3.927269], [0.848415, 0.296733, 4.733928], [2.388651, 2.924441, 15.149951], [0.732901, 0.554519, 15.19056], [2.448808, 5.698879, 13.828199], [0.764346, 3.420771, 13.027837], [2.407358, 1.151519, 12.613244], [0.765947, 6.351472, 11.695096], [2.420421, 4.150055, 10.894097], [0.759815, 1.866792, 10.304392], [2.41429, -0.334626, 9.503392], [0.772878, 4.865328, 8.585244], [2.41589, 2.596075, 8.170651], [0.731429, 0.317967, 7.370289], [2.447335, 5.462327, 6.007928], [0.791585, 3.092405, 6.048538], [5.637021, 5.720113, 16.46456], [4.012957, 3.437848, 17.27122], [5.672744, 1.198331, 17.72173], [4.012916, -0.966713, 18.577754], [5.663445, 4.180233, 19.387665], [4.014823, 1.94522, 20.054784], [5.667854, -0.242961, 20.779695], [4.122782, 6.259807, 0.418793], [5.775814, 4.071626, 1.143704], [4.127191, 1.836613, 1.810823], [5.77772, 6.983559, 2.620734], [4.117892, 4.818515, 3.476759], [5.77768, 2.578999, 3.927269], [4.153615, 0.296733, 4.733928], [5.693851, 2.924441, 15.149951], [4.038101, 0.554519, 15.19056], [5.754008, 5.698879, 13.828199], [4.069546, 3.420771, 13.027837], [5.712558, 1.151519, 12.613244], [4.071147, 6.351472, 11.695096], [5.725621, 4.150055, 10.894097], [4.065015, 1.866792, 10.304392], [5.71949, -0.334626, 9.503392], [4.078078, 4.865328, 8.585244], [5.72109, 2.596075, 8.170651], [4.036629, 0.317967, 7.370289], [5.752535, 5.462327, 6.007928], [4.096785, 3.092405, 6.048538], [8.942221, 5.720113, 16.46456], [7.318157, 3.437848, 17.27122], [8.977944, 1.198331, 17.72173], [7.318116, -0.966713, 18.577754], [8.968645, 4.180233, 19.387665], [7.320023, 1.94522, 20.054784], [8.973054, -0.242961, 20.779695], [7.427982, 6.259807, 0.418793], [9.081014, 4.071626, 1.143704], [7.432391, 1.836613, 1.810823], [9.08292, 6.983559, 2.620734], [7.423092, 4.818515, 3.476759], [9.08288, 2.578999, 3.927269], [7.458815, 0.296733, 4.733928], [8.999051, 2.924441, 15.149951], [7.343301, 0.554519, 15.19056], [9.059208, 5.698879, 13.828199], [7.374746, 3.420771, 13.027837], [9.017758, 1.151519, 12.613244], [7.376347, 6.351472, 11.695096], [9.030821, 4.150055, 10.894097], [7.370215, 1.866792, 10.304392], [9.02469, -0.334626, 9.503392], [7.383278, 4.865328, 8.585244], [9.02629, 2.596075, 8.170651], [7.341829, 0.317967, 7.370289], [9.057735, 5.462327, 6.007928], [7.401985, 3.092405, 6.048538]]}, "relaxed_by_dft_angstrom": {"symbols": ["Ta", "Ta", "Ta", "Ta", "Ta", "Ta", "Ta", "Ta", "Ta", "Ta", "Ta", "Ta", "Ta", "Ta", "Ta", "Ta", "Ta", "Ta", "Ta", "Ta", "Ta", "Ta", "Ta", "Ta", "Ta", "Ta", "Ta", "Ta", "Ta", "Ta", "Ta", "Ta", "Ta", "Ta", "Ta", "Ta", "Ta", "Ta", "Ta", "Ta", "Ta", "Ta", "Ta", "Ta", "Ta", "Ta", "Ta", "Ta", "Ta", "Ta", "Ta", "Ta", "Ta", "Ta", "Ta", "Ta", "Ta", "Ta", "Ta", "Ta", "Ta", "Ta", "Ta", "Ta", "Ta", "Ta", "Ta", "Ta", "Ta", "Ta", "Ta", "Ta", "Ta", "Ta", "Ta", "Ta", "Ta", "Ta", "Ta", "Ta", "Ta", "Ta", "Ta", "Ta"], "cell": [[9.9156, 0.0, 0.0], [0.0, 7.390652, 0.0], [-0.110173, -1.354953, 21.16825]], "positions": [[2.364726, 5.75536, 16.463257], [0.719216, 3.47511, 17.212908], [2.372584, 1.212873, 17.732911], [0.716067, -0.950375, 18.573926], [2.365039, 4.183487, 19.363281], [0.711628, 1.952813, 20.061091], [2.363083, -0.239271, 20.784407], [0.817154, 6.256117, 0.414081], [2.468608, 4.064034, 1.137398], [0.815198, 1.833359, 1.835207], [2.464169, 6.967221, 2.624562], [0.807653, 4.803973, 3.465577], [2.461021, 2.541736, 3.985581], [0.815511, 0.261486, 4.735232], [2.391079, 2.833322, 15.153283], [0.73687, 0.506057, 15.173899], [2.424393, 5.732761, 13.83112], [0.758031, 3.450797, 13.090516], [2.407962, 1.176406, 12.5863], [0.762352, 6.370511, 11.702015], [2.417459, 4.134384, 10.928939], [0.762777, 1.882463, 10.269549], [2.417885, -0.353665, 9.496474], [0.772275, 4.84044, 8.612188], [2.422205, 2.56605, 8.107973], [0.755844, 0.284086, 7.367368], [2.443366, 5.51079, 6.024589], [0.789157, 3.183525, 6.045205], [5.669926, 5.75536, 16.463257], [4.024416, 3.47511, 17.212908], [5.677784, 1.212873, 17.732911], [4.021267, -0.950375, 18.573926], [5.670239, 4.183487, 19.363281], [4.016828, 1.952813, 20.061091], [5.668283, -0.239271, 20.784407], [4.122354, 6.256117, 0.414081], [5.773808, 4.064034, 1.137398], [4.120398, 1.833359, 1.835207], [5.769369, 6.967221, 2.624562], [4.112853, 4.803973, 3.465577], [5.766221, 2.541736, 3.985581], [4.120711, 0.261486, 4.735232], [5.696279, 2.833322, 15.153283], [4.04207, 0.506057, 15.173899], [5.729593, 5.732761, 13.83112], [4.063231, 3.450797, 13.090516], [5.713162, 1.176406, 12.5863], [4.067552, 6.370511, 11.702015], [5.722659, 4.134384, 10.928939], [4.067977, 1.882463, 10.269549], [5.723085, -0.353665, 9.496474], [4.077475, 4.84044, 8.612188], [5.727405, 2.56605, 8.107973], [4.061044, 0.284086, 7.367368], [5.748566, 5.51079, 6.024589], [4.094357, 3.183525, 6.045205], [8.975126, 5.75536, 16.463257], [7.329616, 3.47511, 17.212908], [8.982984, 1.212873, 17.732911], [7.326467, -0.950375, 18.573926], [8.975439, 4.183487, 19.363281], [7.322028, 1.952813, 20.061091], [8.973483, -0.239271, 20.784407], [7.427554, 6.256117, 0.414081], [9.079008, 4.064034, 1.137398], [7.425598, 1.833359, 1.835207], [9.074569, 6.967221, 2.624562], [7.418053, 4.803973, 3.465577], [9.071421, 2.541736, 3.985581], [7.425911, 0.261486, 4.735232], [9.001479, 2.833322, 15.153283], [7.34727, 0.506057, 15.173899], [9.034793, 5.732761, 13.83112], [7.368431, 3.450797, 13.090516], [9.018362, 1.176406, 12.5863], [7.372752, 6.370511, 11.702015], [9.027859, 4.134384, 10.928939], [7.373177, 1.882463, 10.269549], [9.028285, -0.353665, 9.496474], [7.382675, 4.84044, 8.612188], [9.032605, 2.56605, 8.107973], [7.366244, 0.284086, 7.367368], [9.053766, 5.51079, 6.024589], [7.399557, 3.183525, 6.045205]]}}, {"cell": "Σ5(210) tilt boundary with one F", "site": "interstitial, 5 neighbours at 2.11–2.29 Å and the next at 3.31", "energy_from_the_grain_eV": -0.749, "k_mesh": [3, 5, 2], "energy_eV": -836118.2276566864, "stress_GPa": [[0.0717, 0.0025, -0.2033], [0.0025, 0.1304, 0.3184], [-0.2033, 0.3184, -0.1981]], "total_site_moment_bohr_magnetons": 0.0, "start_made_by": "relaxation in the learned potential PET-OMat", "start_angstrom": {"symbols": ["Ta", "Ta", "Ta", "Ta", "Ta", "Ta", "Ta", "Ta", "Ta", "Ta", "Ta", "Ta", "Ta", "Ta", "Ta", "Ta", "Ta", "Ta", "Ta", "Ta", "Ta", "Ta", "Ta", "Ta", "Ta", "Ta", "Ta", "Ta", "Ta", "Ta", "Ta", "Ta", "Ta", "Ta", "Ta", "Ta", "Ta", "Ta", "Ta", "Ta", "Ta", "Ta", "Ta", "Ta", "Ta", "Ta", "Ta", "Ta", "Ta", "Ta", "Ta", "Ta", "Ta", "Ta", "Ta", "Ta", "Ta", "Ta", "Ta", "Ta", "Ta", "Ta", "Ta", "Ta", "Ta", "Ta", "Ta", "Ta", "Ta", "Ta", "Ta", "Ta", "Ta", "Ta", "Ta", "Ta", "Ta", "Ta", "Ta", "Ta", "Ta", "Ta", "Ta", "Ta", "F"], "cell": [[9.9156, 0.0, 0.0], [0.0, 7.390652, 0.0], [-0.110173, -1.354953, 21.16825]], "positions": [[2.34896, 5.757108, 16.472623], [0.71068, 3.477205, 17.212614], [2.365271, 1.21786, 17.735177], [0.705675, -0.94282, 18.568395], [2.352686, 4.186669, 19.356006], [0.698644, 1.959989, 20.05915], [2.347589, -0.229649, 20.767825], [0.798863, 6.255064, 0.39208], [2.449902, 4.06818, 1.129652], [0.799605, 1.832452, 1.825132], [2.466916, 6.977123, 2.566113], [0.776511, 4.826579, 3.483092], [2.462762, 2.545327, 3.952854], [0.892406, 0.278262, 4.663162], [2.391595, 2.831108, 15.163824], [0.739803, 0.503601, 15.182614], [2.445794, 5.735737, 13.857137], [0.770577, 3.462849, 13.103389], [2.418733, 1.190463, 12.617455], [0.773595, 6.385391, 11.747439], [2.427134, 4.15612, 10.949854], [0.778282, 1.895563, 10.298057], [2.451076, -0.331417, 9.57494], [0.765232, 4.875104, 8.609124], [2.454928, 2.581415, 8.15785], [0.878678, 0.319838, 7.477701], [2.452153, 5.481817, 6.032257], [0.853404, 3.117733, 6.055089], [5.652868, 5.755458, 16.470909], [4.01659, 3.476453, 17.213621], [5.672061, 1.217302, 17.735135], [4.011171, -0.942796, 18.56833], [5.660146, 4.186269, 19.355689], [4.006188, 1.960857, 20.052738], [5.660158, -0.229955, 20.766525], [4.10992, 6.257571, 0.392857], [5.768863, 4.068038, 1.127773], [4.106141, 1.847681, 1.799187], [5.738253, 6.976181, 2.561845], [4.103513, 4.808692, 3.463245], [5.735141, 2.543733, 3.950928], [4.094515, 0.25633, 4.722076], [5.701716, 2.830175, 15.163585], [4.045048, 0.504921, 15.185037], [5.755739, 5.73468, 13.855657], [4.077887, 3.467015, 13.110939], [5.727845, 1.190377, 12.616158], [4.083537, 6.386372, 11.745742], [5.744228, 4.156132, 10.948314], [4.085438, 1.909672, 10.322202], [5.72578, -0.330375, 9.568616], [4.088755, 4.859433, 8.626628], [5.727513, 2.58267, 8.15526], [4.093058, 0.284155, 7.403661], [5.741187, 5.481552, 6.035263], [4.093358, 3.14778, 6.053425], [8.958793, 5.756452, 16.471722], [7.321914, 3.476674, 17.212909], [8.976714, 1.217767, 17.736651], [7.31636, -0.94316, 18.56749], [8.964309, 4.185787, 19.353662], [7.314553, 1.959522, 20.059027], [8.962268, -0.234569, 20.7729], [7.422144, 6.254477, 0.389701], [9.06773, 4.065917, 1.144646], [7.413174, 1.831447, 1.823742], [9.063157, 6.97893, 2.562972], [7.429163, 4.823899, 3.479289], [9.057698, 2.543083, 4.009074], [7.298316, 0.275404, 4.643923], [9.00358, 2.830007, 15.160535], [7.350572, 0.502817, 15.183769], [9.058568, 5.731598, 13.856953], [7.384237, 3.463557, 13.102295], [9.030105, 1.18842, 12.609452], [7.392662, 6.385474, 11.744319], [9.043849, 4.152678, 10.935042], [7.391365, 1.896942, 10.296214], [9.042903, -0.330152, 9.570516], [7.413417, 4.875109, 8.606853], [9.048077, 2.584872, 8.098063], [7.306899, 0.318453, 7.4579], [9.051794, 5.29309, 6.020902], [7.335588, 3.116064, 6.049033], [9.058164, -0.006423, 6.055717]]}, "relaxed_by_dft_angstrom": {"symbols": ["Ta", "Ta", "Ta", "Ta", "Ta", "Ta", "Ta", "Ta", "Ta", "Ta", "Ta", "Ta", "Ta", "Ta", "Ta", "Ta", "Ta", "Ta", "Ta", "Ta", "Ta", "Ta", "Ta", "Ta", "Ta", "Ta", "Ta", "Ta", "Ta", "Ta", "Ta", "Ta", "Ta", "Ta", "Ta", "Ta", "Ta", "Ta", "Ta", "Ta", "Ta", "Ta", "Ta", "Ta", "Ta", "Ta", "Ta", "Ta", "Ta", "Ta", "Ta", "Ta", "Ta", "Ta", "Ta", "Ta", "Ta", "Ta", "Ta", "Ta", "Ta", "Ta", "Ta", "Ta", "Ta", "Ta", "Ta", "Ta", "Ta", "Ta", "Ta", "Ta", "Ta", "Ta", "Ta", "Ta", "Ta", "Ta", "Ta", "Ta", "Ta", "Ta", "Ta", "Ta", "F"], "cell": [[9.9156, 0.0, 0.0], [0.0, 7.390652, 0.0], [-0.110173, -1.354953, 21.16825]], "positions": [[2.360547, 5.758453, 16.481415], [0.717298, 3.479842, 17.212213], [2.370343, 1.217747, 17.732943], [0.712297, -0.944537, 18.575951], [2.361421, 4.185688, 19.357989], [0.70771, 1.961505, 20.054015], [2.356623, -0.22452, 20.77465], [0.810564, 6.26454, 0.392507], [2.460808, 4.078159, 1.12735], [0.808033, 1.844324, 1.824252], [2.484724, 6.978139, 2.578895], [0.785763, 4.839912, 3.479854], [2.469661, 2.564151, 3.941187], [0.919172, 0.29991, 4.649911], [2.391424, 2.824943, 15.164809], [0.73868, 0.500969, 15.160635], [2.424174, 5.712846, 13.862148], [0.760303, 3.450003, 13.107642], [2.410342, 1.184943, 12.603451], [0.765241, 6.381385, 11.751322], [2.418027, 4.15203, 10.959306], [0.767425, 1.8999, 10.292651], [2.444651, -0.339746, 9.569787], [0.761074, 4.877827, 8.61419], [2.441257, 2.581649, 8.167904], [0.855074, 0.318978, 7.484195], [2.450903, 5.46319, 6.032899], [0.861904, 3.097409, 6.056201], [5.669541, 5.758139, 16.480471], [4.023683, 3.480444, 17.214887], [5.67728, 1.217548, 17.732734], [4.018797, -0.943652, 18.575821], [5.667916, 4.185629, 19.357578], [4.01349, 1.962093, 20.050811], [5.667667, -0.224274, 20.773653], [4.11815, 6.266443, 0.397512], [5.773287, 4.078125, 1.126011], [4.115357, 1.85195, 1.803239], [5.738978, 6.97758, 2.573332], [4.108738, 4.804586, 3.48015], [5.748821, 2.563849, 3.937911], [4.114343, 0.263962, 4.732714], [5.698685, 2.825203, 15.164498], [4.044874, 0.500623, 15.164116], [5.727221, 5.713459, 13.861091], [4.06552, 3.449878, 13.1162], [5.719882, 1.185295, 12.602549], [4.071297, 6.382926, 11.749582], [5.729785, 4.152405, 10.957781], [4.07509, 1.907326, 10.312089], [5.710234, -0.339186, 9.564665], [4.081568, 4.84017, 8.61935], [5.721494, 2.581925, 8.165051], [4.074719, 0.269381, 7.397251], [5.741046, 5.463245, 6.031609], [4.09537, 3.109004, 6.053972], [8.972957, 5.756567, 16.474874], [7.329889, 3.479984, 17.21249], [8.981614, 1.21778, 17.732562], [7.325508, -0.944542, 18.575521], [8.972805, 4.186479, 19.354578], [7.319685, 1.961252, 20.053583], [8.970452, -0.228081, 20.776518], [7.42729, 6.264369, 0.389744], [9.075271, 4.078324, 1.14198], [7.424139, 1.843594, 1.82275], [9.072816, 6.987935, 2.551827], [7.432144, 4.83846, 3.477507], [9.066701, 2.58308, 3.986412], [7.311148, 0.295339, 4.634518], [9.00188, 2.827051, 15.160128], [7.350837, 0.500437, 15.159437], [9.033032, 5.717033, 13.857543], [7.370532, 3.450898, 13.10646], [9.022716, 1.181279, 12.598156], [7.376481, 6.381881, 11.749098], [9.031711, 4.154731, 10.943246], [7.381718, 1.900791, 10.291376], [9.032535, -0.328496, 9.58627], [7.402884, 4.879299, 8.611624], [9.039441, 2.613995, 8.119433], [7.292558, 0.321951, 7.469075], [9.053435, 5.28082, 6.005246], [7.32826, 3.097139, 6.054561], [9.053424, 0.002119, 6.053804]]}}, {"cell": "Σ5(210) tilt boundary with one F", "site": "interstitial, 5 neighbours at 2.19–2.37 Å and the next at 3.12", "energy_from_the_grain_eV": -0.641, "k_mesh": [3, 5, 2], "energy_eV": -836118.1035794507, "stress_GPa": [[0.143, 0.0798, 0.5126], [0.0798, -0.0886, -0.0468], [0.5126, -0.0468, -0.4801]], "total_site_moment_bohr_magnetons": 0.0, "start_made_by": "relaxation in the learned potential PET-OMat", "start_angstrom": {"symbols": ["Ta", "Ta", "Ta", "Ta", "Ta", "Ta", "Ta", "Ta", "Ta", "Ta", "Ta", "Ta", "Ta", "Ta", "Ta", "Ta", "Ta", "Ta", "Ta", "Ta", "Ta", "Ta", "Ta", "Ta", "Ta", "Ta", "Ta", "Ta", "Ta", "Ta", "Ta", "Ta", "Ta", "Ta", "Ta", "Ta", "Ta", "Ta", "Ta", "Ta", "Ta", "Ta", "Ta", "Ta", "Ta", "Ta", "Ta", "Ta", "Ta", "Ta", "Ta", "Ta", "Ta", "Ta", "Ta", "Ta", "Ta", "Ta", "Ta", "Ta", "Ta", "Ta", "Ta", "Ta", "Ta", "Ta", "Ta", "Ta", "Ta", "Ta", "Ta", "Ta", "Ta", "Ta", "Ta", "Ta", "Ta", "Ta", "Ta", "Ta", "Ta", "Ta", "Ta", "Ta", "F"], "cell": [[9.9156, 0.0, 0.0], [0.0, 7.390652, 0.0], [-0.110173, -1.354953, 21.16825]], "positions": [[2.133157, 5.79369, 16.461858], [0.594878, 3.538055, 17.239159], [2.281795, 1.300766, 17.822382], [0.593146, -0.862751, 18.594309], [2.249364, 4.259056, 19.371959], [0.606611, 2.034204, 20.103821], [2.261489, -0.176383, 20.803038], [0.720839, 6.314279, 0.415741], [2.381055, 4.121824, 1.154371], [0.723708, 1.882814, 1.841739], [2.382128, 7.008877, 2.608946], [0.753302, 4.836268, 3.474837], [2.392592, 2.562487, 3.97974], [0.67236, 0.270325, 4.714093], [2.354976, 2.774497, 15.151488], [0.593397, 0.585439, 15.568888], [3.181511, 5.514987, 14.072717], [0.8935, 3.472803, 13.055543], [2.561433, 1.08958, 12.530872], [0.963829, 6.202742, 11.567657], [2.567466, 4.021153, 10.861049], [0.88707, 1.772814, 10.264483], [2.54622, -0.443419, 9.438685], [0.876421, 4.781082, 8.601925], [2.531035, 2.50151, 8.082109], [0.93276, 0.254237, 7.325586], [2.464242, 5.499423, 6.062297], [0.810954, 3.175656, 6.03146], [5.468864, 5.864046, 16.456177], [3.881036, 3.598487, 17.187546], [5.572398, 1.311083, 17.755567], [3.895039, -0.869485, 18.602066], [5.544712, 4.262605, 19.359847], [3.915975, 2.027544, 20.080929], [5.565738, -0.174219, 20.801073], [4.028222, 6.313399, 0.412484], [5.682485, 4.119829, 1.150506], [4.030644, 1.880968, 1.841317], [5.686061, 7.008263, 2.613955], [4.057679, 4.835502, 3.472384], [5.697068, 2.562699, 3.980603], [3.975219, 0.270874, 4.721514], [5.625407, 2.946855, 15.151425], [4.031842, 0.565239, 15.251771], [6.133333, 5.707552, 13.883056], [4.198787, 3.307427, 12.99372], [5.828351, 1.054963, 12.58291], [4.201568, 6.274623, 11.651907], [5.878734, 4.063507, 10.864859], [4.203271, 1.781034, 10.253646], [5.849899, -0.436996, 9.442721], [4.18174, 4.774675, 8.587883], [5.841189, 2.502984, 8.080796], [4.239276, 0.25061, 7.337809], [5.76886, 5.50703, 6.060044], [4.116466, 3.173881, 6.032659], [8.761347, 5.849392, 16.462541], [7.203016, 3.573269, 17.202677], [8.853239, 1.310711, 17.827415], [7.198308, -0.865478, 18.610748], [8.849785, 4.263293, 19.380093], [7.205758, 2.033239, 20.083664], [8.870731, -0.176578, 20.807216], [7.328241, 6.31393, 0.41523], [8.987432, 4.121919, 1.156078], [7.332162, 1.882123, 1.841654], [8.990586, 7.009798, 2.610462], [7.36286, 4.836635, 3.472796], [9.001363, 2.563905, 3.980197], [7.283248, 0.273489, 4.720409], [9.003278, 2.89752, 15.143904], [7.288276, 0.609232, 15.286316], [9.175004, 5.647651, 13.838959], [7.469258, 3.3812, 13.059852], [9.047614, 1.173856, 12.525254], [7.534804, 6.300252, 11.622419], [9.16886, 4.034397, 10.896211], [7.500654, 1.806811, 10.236286], [9.160865, -0.431401, 9.434639], [7.489305, 4.779018, 8.59368], [9.154109, 2.509125, 8.081058], [7.549599, 0.258199, 7.333502], [9.076968, 5.504233, 6.061988], [7.42093, 3.180843, 6.033279], [0.763741, -0.131359, 13.530406]]}, "relaxed_by_dft_angstrom": {"symbols": ["Ta", "Ta", "Ta", "Ta", "Ta", "Ta", "Ta", "Ta", "Ta", "Ta", "Ta", "Ta", "Ta", "Ta", "Ta", "Ta", "Ta", "Ta", "Ta", "Ta", "Ta", "Ta", "Ta", "Ta", "Ta", "Ta", "Ta", "Ta", "Ta", "Ta", "Ta", "Ta", "Ta", "Ta", "Ta", "Ta", "Ta", "Ta", "Ta", "Ta", "Ta", "Ta", "Ta", "Ta", "Ta", "Ta", "Ta", "Ta", "Ta", "Ta", "Ta", "Ta", "Ta", "Ta", "Ta", "Ta", "Ta", "Ta", "Ta", "Ta", "Ta", "Ta", "Ta", "Ta", "Ta", "Ta", "Ta", "Ta", "Ta", "Ta", "Ta", "Ta", "Ta", "Ta", "Ta", "Ta", "Ta", "Ta", "Ta", "Ta", "Ta", "Ta", "Ta", "Ta", "F"], "cell": [[9.9156, 0.0, 0.0], [0.0, 7.390652, 0.0], [-0.110173, -1.354953, 21.16825]], "positions": [[2.116099, 5.763294, 16.481188], [0.602369, 3.488069, 17.257031], [2.29059, 1.291532, 17.815793], [0.611238, -0.872209, 18.596421], [2.26364, 4.257631, 19.387452], [0.626781, 2.031728, 20.10129], [2.281035, -0.174736, 20.814146], [0.738649, 6.32345, 0.429135], [2.401015, 4.12935, 1.154542], [0.756065, 1.894482, 1.838669], [2.416084, 7.029596, 2.632334], [0.767724, 4.861868, 3.473352], [2.424944, 2.599682, 3.974146], [0.764909, 0.310169, 4.732643], [2.410048, 2.816181, 15.141434], [0.607235, 0.615983, 15.549356], [3.179141, 5.452711, 14.066305], [0.902541, 3.446283, 13.05319], [2.514699, 1.073291, 12.507388], [0.92955, 6.19811, 11.543342], [2.527122, 4.025716, 10.853632], [0.856466, 1.784597, 10.230374], [2.51255, -0.441067, 9.446089], [0.849949, 4.776327, 8.611224], [2.488412, 2.490435, 8.055039], [0.824255, 0.241579, 7.342946], [2.458778, 5.506152, 6.034437], [0.800107, 3.185297, 6.024916], [5.439559, 5.830734, 16.496719], [3.883866, 3.559407, 17.251843], [5.606134, 1.292124, 17.737866], [3.907965, -0.882792, 18.623441], [5.568567, 4.257997, 19.380321], [3.935252, 2.020911, 20.076027], [5.591758, -0.175972, 20.8064], [4.048456, 6.321729, 0.430692], [5.703567, 4.129894, 1.144296], [4.06175, 1.895603, 1.839181], [5.717843, 7.026816, 2.637246], [4.072333, 4.862183, 3.470213], [5.731343, 2.597579, 3.962899], [4.063084, 0.317423, 4.752197], [5.59412, 2.997733, 15.157366], [4.066583, 0.557656, 15.173773], [6.085346, 5.65363, 13.930692], [4.199271, 3.251053, 12.945122], [5.824702, 1.057718, 12.579806], [4.168547, 6.273417, 11.685804], [5.849718, 4.065382, 10.859627], [4.160599, 1.787743, 10.232546], [5.808616, -0.440706, 9.481724], [4.150224, 4.762746, 8.58165], [5.799882, 2.493243, 8.064467], [4.157849, 0.218761, 7.372077], [5.76628, 5.502733, 6.024782], [4.120207, 3.180851, 6.020486], [8.786281, 5.819163, 16.477562], [7.220605, 3.54986, 17.209202], [8.864281, 1.306736, 17.819939], [7.215152, -0.882317, 18.616546], [8.864947, 4.25925, 19.386663], [7.225347, 2.027976, 20.075726], [8.892002, -0.177983, 20.803234], [7.348864, 6.322819, 0.428019], [9.006362, 4.130992, 1.153086], [7.362194, 1.892615, 1.836801], [9.018197, 7.029022, 2.629572], [7.379208, 4.861304, 3.46896], [9.035813, 2.598846, 3.968372], [7.375357, 0.311681, 4.750103], [9.016063, 2.939911, 15.116691], [7.316357, 0.630003, 15.210545], [9.150768, 5.65917, 13.850289], [7.453853, 3.352956, 13.037503], [9.063001, 1.174774, 12.517776], [7.494713, 6.289374, 11.665674], [9.152105, 4.036995, 10.897224], [7.463756, 1.809241, 10.230237], [9.121719, -0.431681, 9.453761], [7.466544, 4.768454, 8.603417], [9.103896, 2.50298, 8.070556], [7.443586, 0.22612, 7.37232], [9.068407, 5.504187, 6.035669], [7.413819, 3.169674, 6.020845], [0.713827, -0.123005, 13.487487]]}}, {"cell": "Σ5(210) tilt boundary with one F", "site": "interstitial, 5 neighbours at 2.18–2.39 Å and the next at 3.10", "energy_from_the_grain_eV": -0.606, "k_mesh": [3, 5, 2], "energy_eV": -836118.0693117828, "stress_GPa": [[0.1002, 0.0116, -0.87], [0.0116, -0.1062, 0.7086], [-0.87, 0.7086, -0.4778]], "total_site_moment_bohr_magnetons": 0.0, "start_made_by": "relaxation in the learned potential PET-OMat", "start_angstrom": {"symbols": ["Ta", "Ta", "Ta", "Ta", "Ta", "Ta", "Ta", "Ta", "Ta", "Ta", "Ta", "Ta", "Ta", "Ta", "Ta", "Ta", "Ta", "Ta", "Ta", "Ta", "Ta", "Ta", "Ta", "Ta", "Ta", "Ta", "Ta", "Ta", "Ta", "Ta", "Ta", "Ta", "Ta", "Ta", "Ta", "Ta", "Ta", "Ta", "Ta", "Ta", "Ta", "Ta", "Ta", "Ta", "Ta", "Ta", "Ta", "Ta", "Ta", "Ta", "Ta", "Ta", "Ta", "Ta", "Ta", "Ta", "Ta", "Ta", "Ta", "Ta", "Ta", "Ta", "Ta", "Ta", "Ta", "Ta", "Ta", "Ta", "Ta", "Ta", "Ta", "Ta", "Ta", "Ta", "Ta", "Ta", "Ta", "Ta", "Ta", "Ta", "Ta", "Ta", "Ta", "Ta", "F"], "cell": [[9.9156, 0.0, 0.0], [0.0, 7.390652, 0.0], [-0.110173, -1.354953, 21.16825]], "positions": [[2.92373, 5.721289, 16.399862], [0.872945, 3.30393, 17.32548], [2.496655, 1.038862, 17.731894], [0.896873, -1.117723, 18.649629], [2.560422, 4.037523, 19.449064], [0.882341, 1.77589, 20.073786], [2.527122, -0.407286, 20.84277], [0.986472, 6.084879, 0.459118], [2.628657, 3.88145, 1.17079], [0.976792, 1.65493, 1.881287], [2.623491, 6.791361, 2.652302], [0.942141, 4.633263, 3.46483], [2.615928, 2.354672, 4.02836], [1.040402, 0.112231, 4.794025], [2.272741, 3.001819, 15.172259], [0.681602, 0.627469, 15.024042], [2.067908, 5.937696, 13.852871], [0.501313, 3.707482, 13.139295], [2.194235, 1.40896, 12.5629], [0.515561, 6.603985, 11.71554], [2.175423, 4.389548, 10.924798], [0.524204, 2.11877, 10.307563], [2.14582, -0.109297, 9.52465], [0.614655, 5.095204, 8.578268], [2.251552, 2.793046, 8.192593], [0.147392, 0.416348, 7.247554], [2.478315, 5.395037, 5.916648], [0.826661, 3.102085, 6.071844], [5.929628, 5.656568, 16.479834], [4.147278, 3.367021, 17.278474], [5.718454, 1.15207, 17.798488], [4.225094, -1.091848, 18.686215], [5.858724, 4.011706, 19.42563], [4.172385, 1.798702, 20.095472], [5.844226, -0.402255, 20.850353], [4.292313, 6.088049, 0.45764], [5.943163, 3.882098, 1.168932], [4.286332, 1.65675, 1.882507], [5.929896, 6.790315, 2.654817], [4.247804, 4.635155, 3.463604], [5.918913, 2.354949, 4.032873], [4.345716, 0.112771, 4.795021], [5.62612, 2.964218, 15.180624], [3.934376, 0.670609, 14.986031], [5.358286, 5.926933, 13.859442], [3.816705, 3.683965, 13.116334], [5.483333, 1.409229, 12.503024], [3.824267, 6.608194, 11.706784], [5.482647, 4.389334, 10.909563], [3.820105, 2.124241, 10.304426], [5.451014, -0.111159, 9.519194], [3.918816, 5.097619, 8.573575], [5.555877, 2.79409, 8.185151], [3.444224, 0.420635, 7.24575], [5.785209, 5.394033, 5.915125], [4.125872, 3.105924, 6.070561], [9.89448, 5.539694, 16.206425], [7.482061, 3.449874, 17.275467], [9.158512, 1.075453, 17.788616], [7.586565, -1.196054, 18.734352], [9.168916, 3.99741, 19.455416], [7.480174, 1.764635, 20.066195], [9.140861, -0.412995, 20.846717], [7.594308, 6.090193, 0.454951], [9.234386, 3.878785, 1.169331], [7.585984, 1.654229, 1.890226], [9.234491, 6.787768, 2.653579], [7.552472, 4.633547, 3.464119], [9.227105, 2.354672, 4.02988], [7.652184, 0.112406, 4.796318], [8.912667, 2.840915, 15.16502], [7.146004, 0.665404, 14.734282], [8.654473, 5.873363, 13.862674], [7.123401, 3.654286, 13.096248], [8.813332, 1.399692, 12.510844], [7.132556, 6.608126, 11.726186], [8.794149, 4.382715, 10.92084], [7.133349, 2.123229, 10.286672], [8.756409, -0.11314, 9.523672], [7.227923, 5.094141, 8.574247], [8.867704, 2.791491, 8.186719], [6.756205, 0.418747, 7.247925], [9.091064, 5.393166, 5.918011], [7.434664, 3.10465, 6.071347], [7.369695, -0.123772, 16.776897]]}, "relaxed_by_dft_angstrom": {"symbols": ["Ta", "Ta", "Ta", "Ta", "Ta", "Ta", "Ta", "Ta", "Ta", "Ta", "Ta", "Ta", "Ta", "Ta", "Ta", "Ta", "Ta", "Ta", "Ta", "Ta", "Ta", "Ta", "Ta", "Ta", "Ta", "Ta", "Ta", "Ta", "Ta", "Ta", "Ta", "Ta", "Ta", "Ta", "Ta", "Ta", "Ta", "Ta", "Ta", "Ta", "Ta", "Ta", "Ta", "Ta", "Ta", "Ta", "Ta", "Ta", "Ta", "Ta", "Ta", "Ta", "Ta", "Ta", "Ta", "Ta", "Ta", "Ta", "Ta", "Ta", "Ta", "Ta", "Ta", "Ta", "Ta", "Ta", "Ta", "Ta", "Ta", "Ta", "Ta", "Ta", "Ta", "Ta", "Ta", "Ta", "Ta", "Ta", "Ta", "Ta", "Ta", "Ta", "Ta", "Ta", "F"], "cell": [[9.9156, 0.0, 0.0], [0.0, 7.390652, 0.0], [-0.110173, -1.354953, 21.16825]], "positions": [[2.702931, 5.679725, 16.378204], [0.844653, 3.280077, 17.358852], [2.472822, 1.110627, 17.754214], [0.80129, -1.045344, 18.594277], [2.474719, 4.126092, 19.4385], [0.790011, 1.868734, 20.096247], [2.434532, -0.322678, 20.8149], [0.88485, 6.183455, 0.459587], [2.531797, 3.998243, 1.171773], [0.867271, 1.777196, 1.85787], [2.513555, 6.912934, 2.633348], [0.841772, 4.758532, 3.493149], [2.492985, 2.49457, 4.010459], [0.876197, 0.224894, 4.729449], [2.277293, 2.991475, 15.158127], [0.760897, 0.567108, 15.174898], [2.148967, 5.832985, 13.797594], [0.588696, 3.540699, 13.07004], [2.319351, 1.278373, 12.589711], [0.631896, 6.453134, 11.652833], [2.287923, 4.218332, 10.935572], [0.656453, 1.961427, 10.259813], [2.319778, -0.276987, 9.470792], [0.677961, 4.917259, 8.613646], [2.329187, 2.657601, 8.129329], [0.647918, 0.362025, 7.344323], [2.414858, 5.52115, 6.051704], [0.760844, 3.190991, 6.061143], [5.778768, 5.696021, 16.449704], [4.102541, 3.383091, 17.262611], [5.712753, 1.2187, 17.812829], [4.129998, -1.021889, 18.613459], [5.774949, 4.093172, 19.403816], [4.098034, 1.886436, 20.102455], [5.738052, -0.310769, 20.84267], [4.197035, 6.184632, 0.439745], [5.839769, 3.997825, 1.170993], [4.180939, 1.779705, 1.860326], [5.813754, 6.915896, 2.644966], [4.147301, 4.7576, 3.488387], [5.796381, 2.492214, 4.022708], [4.17716, 0.229258, 4.735392], [5.704072, 2.936206, 15.195075], [4.008549, 0.632384, 15.141206], [5.504258, 5.826004, 13.810682], [3.927841, 3.549633, 13.11787], [5.571428, 1.291753, 12.501879], [3.931639, 6.45978, 11.663848], [5.579285, 4.223881, 10.926847], [3.946048, 1.972394, 10.262747], [5.618287, -0.276475, 9.475002], [3.981276, 4.921803, 8.616837], [5.633513, 2.656008, 8.115291], [3.926123, 0.370228, 7.340911], [5.723913, 5.523955, 6.054113], [4.056639, 3.202452, 6.060409], [9.707519, 5.476824, 16.248334], [7.463112, 3.494053, 17.258402], [9.072374, 1.118433, 17.817772], [7.479334, -1.138193, 18.767682], [9.075498, 4.078519, 19.444106], [7.399202, 1.866685, 20.100725], [9.062461, -0.317167, 20.846813], [7.493968, 6.191437, 0.435173], [9.137739, 3.994884, 1.177705], [7.474534, 1.776423, 1.8819], [9.121316, 6.913039, 2.642545], [7.447566, 4.759945, 3.491997], [9.103076, 2.49357, 4.016579], [7.485054, 0.228396, 4.737926], [8.984342, 2.816905, 15.180336], [7.232778, 0.606118, 14.767843], [8.760837, 5.775161, 13.788683], [7.22582, 3.483569, 13.063948], [8.927226, 1.264089, 12.502519], [7.242005, 6.471358, 11.678807], [8.895914, 4.217153, 10.923716], [7.260427, 1.971652, 10.237344], [8.925032, -0.280281, 9.465236], [7.284203, 4.917885, 8.610667], [8.940415, 2.65373, 8.116487], [7.245569, 0.363941, 7.34521], [9.029496, 5.524858, 6.060561], [7.369859, 3.202248, 6.059744], [7.265833, -0.09379, 16.830749]]}}], "run_times": ["r²SCAN equation of state in the DFT code (1 atoms): 13 s on 16 vCPUs (Intel Xeon).", "vibrations with the learned potential PET-OMat (128 atoms): 99 s on 16 vCPUs (AMD EPYC).", "search for sites, and vibrations, with the learned potential PET-OMat, 4 runs (80 to 128 atoms): 145 to 272 s each on 16 vCPUs (AMD EPYC).", "r²SCAN relaxation, 12 runs (80 to 129 atoms): 41 to 1,728 s each on 16 vCPUs (AMD EPYC, Intel Xeon).", "search for the boundary's structure with the learned potential PET-OMat, 3 runs (80 to 108 atoms): 35 to 61 s each on 16 vCPUs (AMD EPYC).", "r²SCAN relaxation, with no result: 3,715 s on 16 vCPUs (AMD EPYC)."]}